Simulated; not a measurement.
{"series": "N atoms in place of O in amorphous InGaZnO₄", "what_changes": "the site, named by the metals about the O that was taken out", "about": "These values are gathered from the members' own records, and the series may have further members that aren't given here. A pair of members is compared in the methods that have both. The methods disagree on it if two put it in opposite orders, each by more than any stated margin, and it's otherwise too close to tell if one is within that margin. Signs are counted likewise. A percentage is null where the mean size is within the margin. Agreement between methods doesn't show that they're right.", "quantities": [{"quantity": "the level (+1/−1) from the conduction edge, in eV", "methods_and_checks": ["Plane-wave PAW DFT in our DFT code, in periodic amorphous cells of about 72 metal atoms that a learned potential quenched and r²SCAN relaxed. r²SCAN found the structures, and the hybrids are single points there. DD-PBE0 has 1/ε∞ of exact exchange, and HISS is a double range-separated hybrid. Each site is an O that was chosen at random, apart from its cell's others. \"HSE06, relaxed\" is no single point, but has each structure converged again in HSE06. At each charge DFT relaxed starting structures about the site. Where a first round of those gave a form of the wanted sort, with an even number of electrons, a learned potential proposed more. The lowest form of that sort was taken, which needn't be the lowest in the cell. Where hops were searched, it then settled, step by step, into any lower minimum that it reaches with its charge kept, either over less than 0.2 eV or, if that minimum is no hop away, by a way no higher than its lowest hop. The film wasn't annealed about it. At −1 it's the ion N³⁻ at the chosen O's site, or within 2.5 Å of it. At 0 that N has one hole, and at +1 it's bonded to a neighbouring O, wherever the two then lie. A lone N with two holes, or one that is bonded to several O, wasn't searched. A single hole counts as trapped if two atoms have at least 0.45 of its spin in r²SCAN, by Hirshfeld's moments. r²SCAN tends to spread a hole, and to distort the film too little about it. It may find none where a hybrid would, and the hybrids' single points may bind one too weakly. That, or a missed form, would make the correlation energy U too low. A formation energy has the Fermi level at the same method's conduction edge, counts N from ½N₂ and O from ½O₂ at rest, and has Kumagai and Oba's correction for a charge's images. A level (q/q′) is the Fermi level at which those charges' lowest forms tie. Unless they say otherwise, levels are counted from the same method's conduction edge in the perfect cell, with its atoms at rest, so a positive one is in the band. The valence edge is that cell's highest filled level, and a level under it means that the holes would rather be in the band. Two charges' forms may lie at different places, and what is calculated from both then includes the energy of that move. A site that has no such form, as one that traps nothing, has no value. At 30 sites of ten such defects in three compositions, r²SCAN's search was repeated with up to twice the starts and other random shakes. Of their 55 forms, 51 kept their energy within 0.05 eV. The other four differed by 0.3 to 0.5 eV (20 to 35% of r²SCAN's mean gap), two each way, so a search can miss a lower form. In cells four times as large, relaxed again in r²SCAN at the lower cutoff and with no new search, 55 formation energies moved by 0.13 eV, and 39 levels by 0.12 (root mean squares; both about 9% of that gap). Those of charged added O, of two holes and of two trapped electrons moved by up to 0.5. At the same structures, 16 r²SCAN levels differed in VASP by 0.04 eV, and 47 formation energies by 0.08 (root mean squares; 3 and 6% of that gap). From each method's conduction edge, 27 two-electron levels of added O, and of N, F or Cl in an O's place, lay on average 0.60 eV higher in r²SCAN than in the RPA with G₀W₀'s edge, and 0.42 higher in HSE06 (20 and 14% of G₀W₀'s gap). DD-PBE0's and HISS's differed from the RPA's by 2 and 4% of it (root mean squares). No energy or level of this defect in an amorphous film was compared with a measurement, so those and their trends with composition are unchecked. In crystals, the enthalpies of making Zn₃N₂, GaN and InN from their metals' oxides and N₂, with O₂ given off, were compared with measured ones, at 298 K and with r²SCAN's harmonic modes. HSE06's were 8% too low (0.39 eV for each N; a root mean square), which misses our bar of 0.2 eV, DD-PBE0's 8%, r²SCAN's 6% and HISS's 3%. HSE06's changes between metals were off by 22% of the measured changes, within our bar of 50%. In crystalline ZnO, the (0/−1) level's depth under the conduction edge was compared with a measured optical threshold. HSE06's was 45% too shallow (0.95 eV), which misses our bar of 0.3 eV, r²SCAN's 72%, DD-PBE0's 30% and HISS's 27%, though a threshold can overstate a level's depth. There HSE06 puts most of the neutral form's hole on N, as is observed. The level's change between oxides is unchecked. HSE06's gap of amorphous InGaZnO₄ is 21% under measured ones, and DD-PBE0's and HISS's are 8 to 9% over."], "members": [{"member": "cell 1, site 81 (InGa2)", "r²SCAN": -0.4, "HSE06": -0.65, "DD-PBE0": -1.07, "HISS": -1.15, "HSE06, relaxed": -0.68}, {"member": "cell 1, site 94 (In3)", "note": "Its charges' forms lie 2.7 Å apart.", "r²SCAN": -0.76, "HSE06": -0.89, "DD-PBE0": -1.29, "HISS": -1.2, "HSE06, relaxed": -0.91}, {"member": "cell 1, site 97 (InGa2Zn)", "note": "Its defect led to a lower form of the cell.", "r²SCAN": -0.8, "HSE06": -0.98, "DD-PBE0": -1.39, "HISS": -1.41, "HSE06, relaxed": -1.0}, {"member": "cell 1, site 98 (InGaZn)", "r²SCAN": -0.72, "HSE06": -0.92, "DD-PBE0": -1.33, "HISS": -1.35, "HSE06, relaxed": -0.95}, {"member": "cell 2, site 136 (GaZn2)", "r²SCAN": -0.85, "HSE06": -1.05, "DD-PBE0": -1.47, "HISS": -1.46, "HSE06, relaxed": -1.08}, {"member": "cell 2, site 148 (In2GaZn)", "r²SCAN": -0.74, "HSE06": -0.98, "DD-PBE0": -1.4, "HISS": -1.45, "HSE06, relaxed": -1.0}, {"member": "cell 2, site 164 (InGaZn)", "r²SCAN": -0.59, "HSE06": -0.82, "DD-PBE0": -1.24, "HISS": -1.27, "HSE06, relaxed": -0.85}, {"member": "cell 2, site 83 (InGaZn2)", "r²SCAN": -0.34, "HSE06": -0.54, "DD-PBE0": -0.95, "HISS": -0.93, "HSE06, relaxed": -0.58}, {"member": "cell 3, site 110 (In2Zn)", "note": "One of its forms is shallow in r²SCAN.", "r²SCAN": -0.6, "HSE06": -0.79, "DD-PBE0": -1.21, "HISS": -1.23, "HSE06, relaxed": -0.8}, {"member": "cell 3, site 145 (Ga2Zn)", "r²SCAN": -0.58, "HSE06": -0.74, "DD-PBE0": -1.15, "HISS": -1.14, "HSE06, relaxed": -0.78}, {"member": "cell 3, site 151 (In3Zn)", "r²SCAN": -1.18, "HSE06": -1.42, "DD-PBE0": -1.84, "HISS": -1.89, "HSE06, relaxed": -1.45}, {"member": "cell 3, site 72 (In2GaZn)", "HSE06": -0.83, "DD-PBE0": -1.24, "HISS": -1.25, "HSE06, relaxed": -0.87}, {"member": "cell 4, site 130 (Ga2Zn)", "note": "Its charges' forms lie 2.5 Å apart.", "HSE06": -0.64, "DD-PBE0": -1.03, "HISS": -0.98}, {"member": "cell 4, site 136 (In3Ga)", "note": "Its charges' forms lie 3.1 Å apart.", "r²SCAN": -0.77, "HSE06": -0.95, "DD-PBE0": -1.35, "HISS": -1.32, "HSE06, relaxed": -0.99}, {"member": "cell 4, site 162 (InGaZn)", "note": "Its charges' forms lie 2.1 Å apart.", "r²SCAN": -0.54, "HSE06": -0.7, "DD-PBE0": -1.1, "HISS": -1.01, "HSE06, relaxed": -0.73}, {"member": "cell 4, site 92 (In3Zn)", "r²SCAN": -1.28, "HSE06": -1.49, "DD-PBE0": -1.91, "HISS": -1.95, "HSE06, relaxed": -1.51}, {"member": "cell 5, site 102 (In2GaZn)", "r²SCAN": -0.67, "HSE06": -0.85, "DD-PBE0": -1.25, "HISS": -1.2, "HSE06, relaxed": -0.89}, {"member": "cell 5, site 152 (InGaZn)", "r²SCAN": -0.92, "HSE06": -1.11, "DD-PBE0": -1.52, "HISS": -1.52, "HSE06, relaxed": -1.14}, {"member": "cell 5, site 92 (In3Ga)", "r²SCAN": -0.72, "HSE06": -0.91, "DD-PBE0": -1.33, "HISS": -1.39, "HSE06, relaxed": -0.94}, {"member": "cell 5, site 96 (InGa2Zn)", "note": "Its defect led to a lower form of the cell.", "r²SCAN": -0.48, "HSE06": -0.71, "DD-PBE0": -1.12, "HISS": -1.16, "HSE06, relaxed": -0.73}, {"member": "cell 6, site 119 (In3Zn)", "r²SCAN": -0.99, "HSE06": -1.17, "DD-PBE0": -1.58, "HISS": -1.55, "HSE06, relaxed": -1.19}, {"member": "cell 6, site 132 (GaZn3)", "r²SCAN": -1.04, "HSE06": -1.21, "DD-PBE0": -1.61, "HISS": -1.61, "HSE06, relaxed": -1.22}, {"member": "cell 6, site 166 (InGaZn2)", "note": "Its charges' forms lie 2.3 Å apart.", "r²SCAN": -0.49, "HSE06": -0.63, "DD-PBE0": -1.04, "HISS": -1.03, "HSE06, relaxed": -0.65}, {"member": "cell 6, site 73 (In3Ga)", "note": "Its charges' forms lie 2.1 Å apart.", "r²SCAN": -0.99, "HSE06": -1.15, "DD-PBE0": -1.57, "HISS": -1.58, "HSE06, relaxed": -1.17}, {"member": "cell 7, site 114 (InGa2Zn)", "r²SCAN": -0.77, "HSE06": -1.01, "DD-PBE0": -1.42, "HISS": -1.46, "HSE06, relaxed": -1.04}, {"member": "cell 7, site 117 (InGaZn)", "r²SCAN": -0.78, "HSE06": -0.96, "DD-PBE0": -1.36, "HISS": -1.33, "HSE06, relaxed": -0.99}, {"member": "cell 7, site 140 (In2Ga)", "note": "One of its forms is shallow in r²SCAN.", "r²SCAN": -0.53, "HSE06": -0.75, "DD-PBE0": -1.17, "HISS": -1.24, "HSE06, relaxed": -0.8}, {"member": "cell 7, site 153 (InGaZn)", "r²SCAN": -0.59, "HSE06": -0.71, "DD-PBE0": -1.09, "HISS": -0.99, "HSE06, relaxed": -0.76}, {"member": "cell 8, site 114 (Ga2Zn)", "r²SCAN": -0.79, "HSE06": -0.96, "DD-PBE0": -1.36, "HISS": -1.33, "HSE06, relaxed": -0.98}, {"member": "cell 8, site 126 (Ga2Zn)", "r²SCAN": -0.71, "HSE06": -0.9, "DD-PBE0": -1.3, "HISS": -1.31, "HSE06, relaxed": -0.93}, {"member": "cell 8, site 155 (In3Zn)", "r²SCAN": -1.12, "HSE06": -1.33, "DD-PBE0": -1.74, "HISS": -1.73, "HSE06, relaxed": -1.36}, {"member": "cell 8, site 160 (InZn3)", "r²SCAN": -0.58, "HSE06": -0.76, "DD-PBE0": -1.16, "HISS": -1.15, "HSE06, relaxed": -0.79}]}, {"quantity": "the level (+1/0) from the conduction edge, in eV", "methods_and_checks": ["Plane-wave PAW DFT in our DFT code, in periodic amorphous cells of about 72 metal atoms that a learned potential quenched and r²SCAN relaxed. r²SCAN found the structures, and the hybrids are single points there. DD-PBE0 has 1/ε∞ of exact exchange, and HISS is a double range-separated hybrid. Each site is an O that was chosen at random, apart from its cell's others. \"HSE06, relaxed\" is no single point, but has each structure converged again in HSE06. At each charge DFT relaxed starting structures about the site. Where a first round of those gave a form of the wanted sort, with an even number of electrons, a learned potential proposed more. The lowest form of that sort was taken, which needn't be the lowest in the cell. Where hops were searched, it then settled, step by step, into any lower minimum that it reaches with its charge kept, either over less than 0.2 eV or, if that minimum is no hop away, by a way no higher than its lowest hop. The film wasn't annealed about it. At −1 it's the ion N³⁻ at the chosen O's site, or within 2.5 Å of it. At 0 that N has one hole, and at +1 it's bonded to a neighbouring O, wherever the two then lie. A lone N with two holes, or one that is bonded to several O, wasn't searched. A single hole counts as trapped if two atoms have at least 0.45 of its spin in r²SCAN, by Hirshfeld's moments. r²SCAN tends to spread a hole, and to distort the film too little about it. It may find none where a hybrid would, and the hybrids' single points may bind one too weakly. That, or a missed form, would make the correlation energy U too low. A formation energy has the Fermi level at the same method's conduction edge, counts N from ½N₂ and O from ½O₂ at rest, and has Kumagai and Oba's correction for a charge's images. A level (q/q′) is the Fermi level at which those charges' lowest forms tie. Unless they say otherwise, levels are counted from the same method's conduction edge in the perfect cell, with its atoms at rest, so a positive one is in the band. The valence edge is that cell's highest filled level, and a level under it means that the holes would rather be in the band. Two charges' forms may lie at different places, and what is calculated from both then includes the energy of that move. A site that has no such form, as one that traps nothing, has no value. At 30 sites of ten such defects in three compositions, r²SCAN's search was repeated with up to twice the starts and other random shakes. Of their 55 forms, 51 kept their energy within 0.05 eV. The other four differed by 0.3 to 0.5 eV (20 to 35% of r²SCAN's mean gap), two each way, so a search can miss a lower form. In cells four times as large, relaxed again in r²SCAN at the lower cutoff and with no new search, 55 formation energies moved by 0.13 eV, and 39 levels by 0.12 (root mean squares; both about 9% of that gap). Those of charged added O, of two holes and of two trapped electrons moved by up to 0.5. At the same structures, 16 r²SCAN levels differed in VASP by 0.04 eV, and 47 formation energies by 0.08 (root mean squares; 3 and 6% of that gap). From each method's conduction edge, 27 two-electron levels of added O, and of N, F or Cl in an O's place, lay on average 0.60 eV higher in r²SCAN than in the RPA with G₀W₀'s edge, and 0.42 higher in HSE06 (20 and 14% of G₀W₀'s gap). DD-PBE0's and HISS's differed from the RPA's by 2 and 4% of it (root mean squares). No energy or level of this defect in an amorphous film was compared with a measurement, so those and their trends with composition are unchecked. In crystals, the enthalpies of making Zn₃N₂, GaN and InN from their metals' oxides and N₂, with O₂ given off, were compared with measured ones, at 298 K and with r²SCAN's harmonic modes. HSE06's were 8% too low (0.39 eV for each N; a root mean square), which misses our bar of 0.2 eV, DD-PBE0's 8%, r²SCAN's 6% and HISS's 3%. HSE06's changes between metals were off by 22% of the measured changes, within our bar of 50%. In crystalline ZnO, the (0/−1) level's depth under the conduction edge was compared with a measured optical threshold. HSE06's was 45% too shallow (0.95 eV), which misses our bar of 0.3 eV, r²SCAN's 72%, DD-PBE0's 30% and HISS's 27%, though a threshold can overstate a level's depth. There HSE06 puts most of the neutral form's hole on N, as is observed. The level's change between oxides is unchecked. HSE06's gap of amorphous InGaZnO₄ is 21% under measured ones, and DD-PBE0's and HISS's are 8 to 9% over."], "members": [{"member": "cell 1, site 81 (InGa2)", "r²SCAN": -0.5, "HSE06": -0.7, "DD-PBE0": -1.16, "HISS": -1.44, "HSE06, relaxed": -0.72}, {"member": "cell 1, site 94 (In3)", "note": "Its charges' forms lie 2.6 Å apart.", "r²SCAN": -1.16, "HSE06": -1.17, "DD-PBE0": -1.6, "HISS": -1.64, "HSE06, relaxed": -1.17}, {"member": "cell 1, site 97 (InGa2Zn)", "note": "Its defect led to a lower form of the cell.", "r²SCAN": -0.7, "HSE06": -0.64, "DD-PBE0": -1.03, "HISS": -0.98, "HSE06, relaxed": -0.67}, {"member": "cell 1, site 98 (InGaZn)", "r²SCAN": -0.86, "HSE06": -0.94, "DD-PBE0": -1.38, "HISS": -1.57, "HSE06, relaxed": -0.96}, {"member": "cell 2, site 136 (GaZn2)", "r²SCAN": -1.31, "HSE06": -1.44, "DD-PBE0": -1.91, "HISS": -2.1, "HSE06, relaxed": -1.47}, {"member": "cell 2, site 148 (In2GaZn)", "r²SCAN": -0.83, "HSE06": -0.96, "DD-PBE0": -1.4, "HISS": -1.57, "HSE06, relaxed": -0.96}, {"member": "cell 2, site 164 (InGaZn)", "r²SCAN": -1.06, "HSE06": -1.23, "DD-PBE0": -1.68, "HISS": -1.88, "HSE06, relaxed": -1.25}, {"member": "cell 2, site 83 (InGaZn2)", "r²SCAN": -0.31, "HSE06": -0.4, "DD-PBE0": -0.84, "HISS": -0.93, "HSE06, relaxed": -0.44}, {"member": "cell 3, site 110 (In2Zn)", "r²SCAN": -1.32, "HSE06": -1.43, "DD-PBE0": -1.89, "HISS": -2.06, "HSE06, relaxed": -1.42}, {"member": "cell 3, site 145 (Ga2Zn)", "r²SCAN": -0.69, "HSE06": -0.63, "DD-PBE0": -1.06, "HISS": -1.12, "HSE06, relaxed": -0.67}, {"member": "cell 3, site 151 (In3Zn)", "r²SCAN": -1.6, "HSE06": -1.7, "DD-PBE0": -2.14, "HISS": -2.31, "HSE06, relaxed": -1.71}, {"member": "cell 3, site 72 (In2GaZn)", "r²SCAN": -0.8, "HSE06": -0.85, "DD-PBE0": -1.29, "HISS": -1.47, "HSE06, relaxed": -0.88}, {"member": "cell 4, site 130 (Ga2Zn)", "note": "Its charges' forms lie 2.5 Å apart.", "r²SCAN": -0.9, "HSE06": -0.96, "HISS": -1.36}, {"member": "cell 4, site 136 (In3Ga)", "note": "Its charges' forms lie 3.1 Å apart.", "r²SCAN": -0.68, "HSE06": -0.74, "DD-PBE0": -1.16, "HISS": -1.21, "HSE06, relaxed": -0.78}, {"member": "cell 4, site 162 (InGaZn)", "r²SCAN": -0.39, "HSE06": -0.44, "DD-PBE0": -0.87, "HISS": -0.94, "HSE06, relaxed": -0.46}, {"member": "cell 4, site 92 (In3Zn)", "r²SCAN": -1.71, "HSE06": -1.76, "DD-PBE0": -2.19, "HISS": -2.35, "HSE06, relaxed": -1.78}, {"member": "cell 5, site 102 (In2GaZn)", "r²SCAN": -0.89, "HSE06": -0.97, "DD-PBE0": -1.39, "HISS": -1.47, "HSE06, relaxed": -0.99}, {"member": "cell 5, site 152 (InGaZn)", "r²SCAN": -1.25, "HSE06": -1.33, "DD-PBE0": -1.76, "HISS": -1.9, "HSE06, relaxed": -1.35}, {"member": "cell 5, site 92 (In3Ga)", "r²SCAN": -0.59, "HSE06": -0.6, "DD-PBE0": -1.03, "HISS": -1.19}, {"member": "cell 5, site 96 (InGa2Zn)", "note": "Its defect led to a lower form of the cell.", "r²SCAN": -0.24, "HSE06": -0.29, "DD-PBE0": -0.71, "HSE06, relaxed": -0.33}, {"member": "cell 6, site 119 (In3Zn)", "r²SCAN": -1.26, "HSE06": -1.34, "DD-PBE0": -1.77, "HISS": -1.85, "HSE06, relaxed": -1.36}, {"member": "cell 6, site 132 (GaZn3)", "r²SCAN": -1.21, "HSE06": -1.03, "DD-PBE0": -1.4, "HSE06, relaxed": -1.07}, {"member": "cell 6, site 166 (InGaZn2)", "note": "Its charges' forms lie 2.2 Å apart.", "HSE06": -0.65, "DD-PBE0": -1.07, "HISS": -1.13}, {"member": "cell 6, site 73 (In3Ga)", "note": "Its charges' forms lie 2.2 Å apart.", "r²SCAN": -1.4, "HSE06": -1.39, "DD-PBE0": -1.82, "HISS": -1.91, "HSE06, relaxed": -1.39}, {"member": "cell 7, site 114 (InGa2Zn)", "r²SCAN": -0.94, "HSE06": -1.01, "DD-PBE0": -1.45, "HISS": -1.6, "HSE06, relaxed": -1.04}, {"member": "cell 7, site 117 (InGaZn)", "r²SCAN": -0.63, "DD-PBE0": -1.09, "HISS": -1.16, "HSE06, relaxed": -0.7}, {"member": "cell 7, site 140 (In2Ga)", "r²SCAN": -1.23, "HSE06": -1.34, "DD-PBE0": -1.79, "HISS": -1.94, "HSE06, relaxed": -1.39}, {"member": "cell 7, site 153 (InGaZn)", "r²SCAN": -0.72, "DD-PBE0": -1.06, "HISS": -1.0, "HSE06, relaxed": -0.73}, {"member": "cell 8, site 114 (Ga2Zn)", "r²SCAN": -1.32, "HSE06": -1.36, "DD-PBE0": -1.78, "HISS": -1.87, "HSE06, relaxed": -1.38}, {"member": "cell 8, site 126 (Ga2Zn)", "r²SCAN": -0.8, "HSE06": -0.86, "DD-PBE0": -1.29, "HISS": -1.46, "HSE06, relaxed": -0.88}, {"member": "cell 8, site 155 (In3Zn)", "r²SCAN": -1.49, "HSE06": -1.58, "DD-PBE0": -2.02, "HISS": -2.15, "HSE06, relaxed": -1.6}, {"member": "cell 8, site 160 (InZn3)", "note": "Its charges' forms lie 2.1 Å apart.", "r²SCAN": -0.92, "HSE06": -0.96, "DD-PBE0": -1.39, "HISS": -1.48, "HSE06, relaxed": -0.99}]}, {"quantity": "the level (0/−1) from the conduction edge, in eV", "methods_and_checks": ["Plane-wave PAW DFT in our DFT code, in periodic amorphous cells of about 72 metal atoms that a learned potential quenched and r²SCAN relaxed. r²SCAN found the structures, and the hybrids are single points there. DD-PBE0 has 1/ε∞ of exact exchange, and HISS is a double range-separated hybrid. Each site is an O that was chosen at random, apart from its cell's others. \"HSE06, relaxed\" is no single point, but has each structure converged again in HSE06. At each charge DFT relaxed starting structures about the site. Where a first round of those gave a form of the wanted sort, with an even number of electrons, a learned potential proposed more. The lowest form of that sort was taken, which needn't be the lowest in the cell. Where hops were searched, it then settled, step by step, into any lower minimum that it reaches with its charge kept, either over less than 0.2 eV or, if that minimum is no hop away, by a way no higher than its lowest hop. The film wasn't annealed about it. At −1 it's the ion N³⁻ at the chosen O's site, or within 2.5 Å of it. At 0 that N has one hole, and at +1 it's bonded to a neighbouring O, wherever the two then lie. A lone N with two holes, or one that is bonded to several O, wasn't searched. A single hole counts as trapped if two atoms have at least 0.45 of its spin in r²SCAN, by Hirshfeld's moments. r²SCAN tends to spread a hole, and to distort the film too little about it. It may find none where a hybrid would, and the hybrids' single points may bind one too weakly. That, or a missed form, would make the correlation energy U too low. A formation energy has the Fermi level at the same method's conduction edge, counts N from ½N₂ and O from ½O₂ at rest, and has Kumagai and Oba's correction for a charge's images. A level (q/q′) is the Fermi level at which those charges' lowest forms tie. Unless they say otherwise, levels are counted from the same method's conduction edge in the perfect cell, with its atoms at rest, so a positive one is in the band. The valence edge is that cell's highest filled level, and a level under it means that the holes would rather be in the band. Two charges' forms may lie at different places, and what is calculated from both then includes the energy of that move. A site that has no such form, as one that traps nothing, has no value. At 30 sites of ten such defects in three compositions, r²SCAN's search was repeated with up to twice the starts and other random shakes. Of their 55 forms, 51 kept their energy within 0.05 eV. The other four differed by 0.3 to 0.5 eV (20 to 35% of r²SCAN's mean gap), two each way, so a search can miss a lower form. In cells four times as large, relaxed again in r²SCAN at the lower cutoff and with no new search, 55 formation energies moved by 0.13 eV, and 39 levels by 0.12 (root mean squares; both about 9% of that gap). Those of charged added O, of two holes and of two trapped electrons moved by up to 0.5. At the same structures, 16 r²SCAN levels differed in VASP by 0.04 eV, and 47 formation energies by 0.08 (root mean squares; 3 and 6% of that gap). From each method's conduction edge, 27 two-electron levels of added O, and of N, F or Cl in an O's place, lay on average 0.60 eV higher in r²SCAN than in the RPA with G₀W₀'s edge, and 0.42 higher in HSE06 (20 and 14% of G₀W₀'s gap). DD-PBE0's and HISS's differed from the RPA's by 2 and 4% of it (root mean squares). No energy or level of this defect in an amorphous film was compared with a measurement, so those and their trends with composition are unchecked. In crystals, the enthalpies of making Zn₃N₂, GaN and InN from their metals' oxides and N₂, with O₂ given off, were compared with measured ones, at 298 K and with r²SCAN's harmonic modes. HSE06's were 8% too low (0.39 eV for each N; a root mean square), which misses our bar of 0.2 eV, DD-PBE0's 8%, r²SCAN's 6% and HISS's 3%. HSE06's changes between metals were off by 22% of the measured changes, within our bar of 50%. In crystalline ZnO, the (0/−1) level's depth under the conduction edge was compared with a measured optical threshold. HSE06's was 45% too shallow (0.95 eV), which misses our bar of 0.3 eV, r²SCAN's 72%, DD-PBE0's 30% and HISS's 27%, though a threshold can overstate a level's depth. There HSE06 puts most of the neutral form's hole on N, as is observed. The level's change between oxides is unchecked. HSE06's gap of amorphous InGaZnO₄ is 21% under measured ones, and DD-PBE0's and HISS's are 8 to 9% over."], "members": [{"member": "cell 1, site 81 (InGa2)", "r²SCAN": -0.3, "HSE06": -0.6, "DD-PBE0": -0.98, "HISS": -0.85, "HSE06, relaxed": -0.64}, {"member": "cell 1, site 94 (In3)", "r²SCAN": -0.35, "HSE06": -0.61, "DD-PBE0": -0.97, "HISS": -0.76, "HSE06, relaxed": -0.64}, {"member": "cell 1, site 97 (InGa2Zn)", "note": "Its defect led to a lower form of the cell.", "r²SCAN": -0.9, "HSE06": -1.31, "DD-PBE0": -1.74, "HISS": -1.84, "HSE06, relaxed": -1.33}, {"member": "cell 1, site 98 (InGaZn)", "r²SCAN": -0.58, "HSE06": -0.91, "DD-PBE0": -1.29, "HISS": -1.14, "HSE06, relaxed": -0.94}, {"member": "cell 2, site 136 (GaZn2)", "r²SCAN": -0.39, "DD-PBE0": -1.03, "HISS": -0.83, "HSE06, relaxed": -0.68}, {"member": "cell 2, site 148 (In2GaZn)", "HSE06": -1.01, "DD-PBE0": -1.4, "HISS": -1.33, "HSE06, relaxed": -1.04}, {"member": "cell 2, site 164 (InGaZn)", "r²SCAN": -0.13, "HSE06": -0.42, "DD-PBE0": -0.8, "HSE06, relaxed": -0.44}, {"member": "cell 2, site 83 (InGaZn2)", "r²SCAN": -0.37, "HSE06": -0.68, "DD-PBE0": -1.05, "HISS": -0.92, "HSE06, relaxed": -0.72}, {"member": "cell 3, site 110 (In2Zn)", "note": "One of its forms is shallow in r²SCAN.", "r²SCAN": 0.12, "HSE06": -0.15, "DD-PBE0": -0.53, "HISS": -0.4, "HSE06, relaxed": -0.17}, {"member": "cell 3, site 145 (Ga2Zn)", "r²SCAN": -0.47, "HSE06": -0.84, "DD-PBE0": -1.23, "HISS": -1.16, "HSE06, relaxed": -0.89}, {"member": "cell 3, site 151 (In3Zn)", "r²SCAN": -0.75, "HSE06": -1.14, "DD-PBE0": -1.54, "HISS": -1.48, "HSE06, relaxed": -1.18}, {"member": "cell 3, site 72 (In2GaZn)", "r²SCAN": -0.52, "DD-PBE0": -1.19, "HISS": -1.04, "HSE06, relaxed": -0.86}, {"member": "cell 4, site 130 (Ga2Zn)", "r²SCAN": 0.01, "HSE06": -0.32, "DD-PBE0": -0.7, "HISS": -0.59, "HSE06, relaxed": -0.35}, {"member": "cell 4, site 136 (In3Ga)", "r²SCAN": -0.85, "HSE06": -1.16, "DD-PBE0": -1.55, "HISS": -1.42, "HSE06, relaxed": -1.19}, {"member": "cell 4, site 162 (InGaZn)", "r²SCAN": -0.7, "HSE06": -0.97, "DD-PBE0": -1.33, "HISS": -1.08, "HSE06, relaxed": -1.0}, {"member": "cell 4, site 92 (In3Zn)", "r²SCAN": -0.86, "HSE06": -1.22, "DD-PBE0": -1.62, "HISS": -1.55, "HSE06, relaxed": -1.25}, {"member": "cell 5, site 102 (In2GaZn)", "HSE06": -0.74, "DD-PBE0": -1.11, "HISS": -0.93, "HSE06, relaxed": -0.78}, {"member": "cell 5, site 152 (InGaZn)", "r²SCAN": -0.58, "HSE06": -0.89, "DD-PBE0": -1.27, "HISS": -1.14, "HSE06, relaxed": -0.93}, {"member": "cell 5, site 92 (In3Ga)", "r²SCAN": -0.84, "HSE06": -1.22, "DD-PBE0": -1.63, "HISS": -1.59, "HSE06, relaxed": -1.26}, {"member": "cell 5, site 96 (InGa2Zn)", "note": "Its defect led to a lower form of the cell.", "r²SCAN": -0.71, "HSE06": -1.13, "DD-PBE0": -1.54, "HISS": -1.5, "HSE06, relaxed": -1.13}, {"member": "cell 6, site 119 (In3Zn)", "r²SCAN": -0.72, "HSE06": -1.01, "DD-PBE0": -1.38, "HISS": -1.26, "HSE06, relaxed": -1.02}, {"member": "cell 6, site 132 (GaZn3)", "r²SCAN": -0.87, "HSE06": -1.38, "DD-PBE0": -1.81, "HISS": -1.84, "HSE06, relaxed": -1.38}, {"member": "cell 6, site 166 (InGaZn2)", "r²SCAN": -0.31, "DD-PBE0": -1.01, "HISS": -0.93, "HSE06, relaxed": -0.64}, {"member": "cell 6, site 73 (In3Ga)", "r²SCAN": -0.58, "HSE06": -0.92, "DD-PBE0": -1.32, "HISS": -1.25, "HSE06, relaxed": -0.95}, {"member": "cell 7, site 114 (InGa2Zn)", "r²SCAN": -0.61, "HSE06": -1.0, "DD-PBE0": -1.39, "HISS": -1.32, "HSE06, relaxed": -1.04}, {"member": "cell 7, site 117 (InGaZn)", "r²SCAN": -0.94, "HSE06": -1.25, "DD-PBE0": -1.63, "HISS": -1.5, "HSE06, relaxed": -1.28}, {"member": "cell 7, site 140 (In2Ga)", "note": "One of its forms is shallow in r²SCAN.", "r²SCAN": 0.18, "HSE06": -0.17, "DD-PBE0": -0.56, "HISS": -0.53, "HSE06, relaxed": -0.2}, {"member": "cell 7, site 153 (InGaZn)", "r²SCAN": -0.46, "HSE06": -0.75, "DD-PBE0": -1.13, "HISS": -0.98, "HSE06, relaxed": -0.8}, {"member": "cell 8, site 114 (Ga2Zn)", "r²SCAN": -0.26, "HSE06": -0.55, "DD-PBE0": -0.93, "HISS": -0.79, "HSE06, relaxed": -0.58}, {"member": "cell 8, site 126 (Ga2Zn)", "HSE06": -0.93, "DD-PBE0": -1.31, "HISS": -1.16, "HSE06, relaxed": -0.97}, {"member": "cell 8, site 155 (In3Zn)", "r²SCAN": -0.75, "HSE06": -1.07, "DD-PBE0": -1.45, "HISS": -1.32, "HSE06, relaxed": -1.11}, {"member": "cell 8, site 160 (InZn3)", "r²SCAN": -0.24, "HSE06": -0.56, "DD-PBE0": -0.94, "HISS": -0.82, "HSE06, relaxed": -0.59}]}, {"quantity": "the level (+1/−1) over the valence edge, in eV", "methods_and_checks": ["Plane-wave PAW DFT in our DFT code, in periodic amorphous cells of about 72 metal atoms that a learned potential quenched and r²SCAN relaxed. r²SCAN found the structures, and the hybrids are single points there. DD-PBE0 has 1/ε∞ of exact exchange, and HISS is a double range-separated hybrid. Each site is an O that was chosen at random, apart from its cell's others. \"HSE06, relaxed\" is no single point, but has each structure converged again in HSE06. At each charge DFT relaxed starting structures about the site. Where a first round of those gave a form of the wanted sort, with an even number of electrons, a learned potential proposed more. The lowest form of that sort was taken, which needn't be the lowest in the cell. Where hops were searched, it then settled, step by step, into any lower minimum that it reaches with its charge kept, either over less than 0.2 eV or, if that minimum is no hop away, by a way no higher than its lowest hop. The film wasn't annealed about it. At −1 it's the ion N³⁻ at the chosen O's site, or within 2.5 Å of it. At 0 that N has one hole, and at +1 it's bonded to a neighbouring O, wherever the two then lie. A lone N with two holes, or one that is bonded to several O, wasn't searched. A single hole counts as trapped if two atoms have at least 0.45 of its spin in r²SCAN, by Hirshfeld's moments. r²SCAN tends to spread a hole, and to distort the film too little about it. It may find none where a hybrid would, and the hybrids' single points may bind one too weakly. That, or a missed form, would make the correlation energy U too low. A formation energy has the Fermi level at the same method's conduction edge, counts N from ½N₂ and O from ½O₂ at rest, and has Kumagai and Oba's correction for a charge's images. A level (q/q′) is the Fermi level at which those charges' lowest forms tie. Unless they say otherwise, levels are counted from the same method's conduction edge in the perfect cell, with its atoms at rest, so a positive one is in the band. The valence edge is that cell's highest filled level, and a level under it means that the holes would rather be in the band. Two charges' forms may lie at different places, and what is calculated from both then includes the energy of that move. A site that has no such form, as one that traps nothing, has no value. At 30 sites of ten such defects in three compositions, r²SCAN's search was repeated with up to twice the starts and other random shakes. Of their 55 forms, 51 kept their energy within 0.05 eV. The other four differed by 0.3 to 0.5 eV (20 to 35% of r²SCAN's mean gap), two each way, so a search can miss a lower form. In cells four times as large, relaxed again in r²SCAN at the lower cutoff and with no new search, 55 formation energies moved by 0.13 eV, and 39 levels by 0.12 (root mean squares; both about 9% of that gap). Those of charged added O, of two holes and of two trapped electrons moved by up to 0.5. At the same structures, 16 r²SCAN levels differed in VASP by 0.04 eV, and 47 formation energies by 0.08 (root mean squares; 3 and 6% of that gap). From each method's conduction edge, 27 two-electron levels of added O, and of N, F or Cl in an O's place, lay on average 0.60 eV higher in r²SCAN than in the RPA with G₀W₀'s edge, and 0.42 higher in HSE06 (20 and 14% of G₀W₀'s gap). DD-PBE0's and HISS's differed from the RPA's by 2 and 4% of it (root mean squares). No energy or level of this defect in an amorphous film was compared with a measurement, so those and their trends with composition are unchecked. In crystals, the enthalpies of making Zn₃N₂, GaN and InN from their metals' oxides and N₂, with O₂ given off, were compared with measured ones, at 298 K and with r²SCAN's harmonic modes. HSE06's were 8% too low (0.39 eV for each N; a root mean square), which misses our bar of 0.2 eV, DD-PBE0's 8%, r²SCAN's 6% and HISS's 3%. HSE06's changes between metals were off by 22% of the measured changes, within our bar of 50%. In crystalline ZnO, the (0/−1) level's depth under the conduction edge was compared with a measured optical threshold. HSE06's was 45% too shallow (0.95 eV), which misses our bar of 0.3 eV, r²SCAN's 72%, DD-PBE0's 30% and HISS's 27%, though a threshold can overstate a level's depth. There HSE06 puts most of the neutral form's hole on N, as is observed. The level's change between oxides is unchecked. HSE06's gap of amorphous InGaZnO₄ is 21% under measured ones, and DD-PBE0's and HISS's are 8 to 9% over."], "members": [{"member": "cell 1, site 81 (InGa2)", "r²SCAN": 0.89, "HSE06": 1.75, "DD-PBE0": 2.28, "HISS": 2.15, "HSE06, relaxed": 1.76}, {"member": "cell 1, site 94 (In3)", "note": "Its charges' forms lie 2.7 Å apart.", "r²SCAN": 0.53, "HSE06": 1.51, "DD-PBE0": 2.06, "HISS": 2.09, "HSE06, relaxed": 1.53}, {"member": "cell 1, site 97 (InGa2Zn)", "note": "Its defect led to a lower form of the cell.", "r²SCAN": 0.5, "HSE06": 1.44, "DD-PBE0": 1.98, "HISS": 1.9, "HSE06, relaxed": 1.46}, {"member": "cell 1, site 98 (InGaZn)", "r²SCAN": 0.57, "HSE06": 1.48, "DD-PBE0": 2.01, "HISS": 1.94, "HSE06, relaxed": 1.49}, {"member": "cell 2, site 136 (GaZn2)", "r²SCAN": 0.58, "HSE06": 1.53, "DD-PBE0": 2.06, "HISS": 2.03, "HSE06, relaxed": 1.56}, {"member": "cell 2, site 148 (In2GaZn)", "r²SCAN": 0.69, "HSE06": 1.59, "DD-PBE0": 2.13, "HISS": 2.04, "HSE06, relaxed": 1.64}, {"member": "cell 2, site 164 (InGaZn)", "r²SCAN": 0.84, "HSE06": 1.76, "DD-PBE0": 2.29, "HISS": 2.22, "HSE06, relaxed": 1.79}, {"member": "cell 2, site 83 (InGaZn2)", "r²SCAN": 1.09, "HSE06": 2.04, "DD-PBE0": 2.58, "HISS": 2.57, "HSE06, relaxed": 2.06}, {"member": "cell 3, site 110 (In2Zn)", "note": "One of its forms is shallow in r²SCAN.", "HSE06": 1.59, "DD-PBE0": 2.12, "HISS": 2.04, "HSE06, relaxed": 1.6}, {"member": "cell 3, site 145 (Ga2Zn)", "r²SCAN": 0.68, "HSE06": 1.65, "DD-PBE0": 2.18, "HISS": 2.13, "HSE06, relaxed": 1.62}, {"member": "cell 3, site 151 (In3Zn)", "r²SCAN": 0.08, "HSE06": 0.96, "DD-PBE0": 1.49, "HISS": 1.38, "HSE06, relaxed": 0.95}, {"member": "cell 3, site 72 (In2GaZn)", "r²SCAN": 0.6, "HSE06": 1.55, "DD-PBE0": 2.09, "HISS": 2.02, "HSE06, relaxed": 1.53}, {"member": "cell 4, site 130 (Ga2Zn)", "note": "Its charges' forms lie 2.5 Å apart.", "r²SCAN": 1.1, "HSE06": 2.02, "DD-PBE0": 2.57, "HISS": 2.58}, {"member": "cell 4, site 136 (In3Ga)", "note": "Its charges' forms lie 3.1 Å apart.", "r²SCAN": 0.78, "HSE06": 1.7, "DD-PBE0": 2.24, "HISS": 2.23, "HSE06, relaxed": 1.75}, {"member": "cell 4, site 162 (InGaZn)", "note": "Its charges' forms lie 2.1 Å apart.", "r²SCAN": 1.0, "HSE06": 1.95, "DD-PBE0": 2.5, "HISS": 2.54, "HSE06, relaxed": 2.0}, {"member": "cell 4, site 92 (In3Zn)", "r²SCAN": 0.26, "HSE06": 1.16, "DD-PBE0": 1.69, "HISS": 1.6, "HSE06, relaxed": 1.22}, {"member": "cell 5, site 102 (In2GaZn)", "r²SCAN": 0.69, "HSE06": 1.63, "DD-PBE0": 2.18, "HISS": 2.19, "HSE06, relaxed": 1.63}, {"member": "cell 5, site 152 (InGaZn)", "r²SCAN": 0.44, "DD-PBE0": 1.91, "HISS": 1.87}, {"member": "cell 5, site 92 (In3Ga)", "r²SCAN": 0.64, "HSE06": 1.57, "DD-PBE0": 2.1, "HISS": 2.0, "HSE06, relaxed": 1.58}, {"member": "cell 5, site 96 (InGa2Zn)", "note": "Its defect led to a lower form of the cell.", "r²SCAN": 1.01, "HSE06": 1.94, "DD-PBE0": 2.47, "HISS": 2.41, "HSE06, relaxed": 1.96}, {"member": "cell 6, site 119 (In3Zn)", "r²SCAN": 0.4, "HSE06": 1.3, "DD-PBE0": 1.85, "HISS": 1.88, "HSE06, relaxed": 1.33}, {"member": "cell 6, site 132 (GaZn3)", "r²SCAN": 0.34, "HSE06": 1.27, "DD-PBE0": 1.82, "HISS": 1.82, "HSE06, relaxed": 1.3}, {"member": "cell 6, site 166 (InGaZn2)", "note": "Its charges' forms lie 2.3 Å apart.", "r²SCAN": 0.9, "HSE06": 1.84, "DD-PBE0": 2.39, "HISS": 2.4, "HSE06, relaxed": 1.87}, {"member": "cell 6, site 73 (In3Ga)", "note": "Its charges' forms lie 2.1 Å apart.", "r²SCAN": 0.4, "HSE06": 1.32, "DD-PBE0": 1.86, "HISS": 1.85, "HSE06, relaxed": 1.35}, {"member": "cell 7, site 114 (InGa2Zn)", "r²SCAN": 0.48, "HSE06": 1.35, "DD-PBE0": 1.88, "HISS": 1.8, "HSE06, relaxed": 1.38}, {"member": "cell 7, site 117 (InGaZn)", "r²SCAN": 0.47, "HSE06": 1.39, "DD-PBE0": 1.94, "HISS": 1.92, "HSE06, relaxed": 1.44}, {"member": "cell 7, site 140 (In2Ga)", "note": "One of its forms is shallow in r²SCAN.", "r²SCAN": 0.72, "HSE06": 1.6, "DD-PBE0": 2.13, "HISS": 2.02, "HSE06, relaxed": 1.63}, {"member": "cell 7, site 153 (InGaZn)", "HSE06": 1.65, "DD-PBE0": 2.2, "HISS": 2.26, "HSE06, relaxed": 1.66}, {"member": "cell 8, site 114 (Ga2Zn)", "HSE06": 1.61, "DD-PBE0": 2.16, "HISS": 2.12, "HSE06, relaxed": 1.65}, {"member": "cell 8, site 126 (Ga2Zn)", "r²SCAN": 0.74, "HSE06": 1.67, "DD-PBE0": 2.21, "HISS": 2.14, "HSE06, relaxed": 1.7}, {"member": "cell 8, site 155 (In3Zn)", "r²SCAN": 0.33, "HSE06": 1.24, "DD-PBE0": 1.78, "HISS": 1.72, "HSE06, relaxed": 1.27}, {"member": "cell 8, site 160 (InZn3)", "r²SCAN": 0.87, "HSE06": 1.81, "DD-PBE0": 2.35, "HISS": 2.31, "HSE06, relaxed": 1.84}]}, {"quantity": "the level (+1/0) over the valence edge, in eV", "methods_and_checks": ["Plane-wave PAW DFT in our DFT code, in periodic amorphous cells of about 72 metal atoms that a learned potential quenched and r²SCAN relaxed. r²SCAN found the structures, and the hybrids are single points there. DD-PBE0 has 1/ε∞ of exact exchange, and HISS is a double range-separated hybrid. Each site is an O that was chosen at random, apart from its cell's others. \"HSE06, relaxed\" is no single point, but has each structure converged again in HSE06. At each charge DFT relaxed starting structures about the site. Where a first round of those gave a form of the wanted sort, with an even number of electrons, a learned potential proposed more. The lowest form of that sort was taken, which needn't be the lowest in the cell. Where hops were searched, it then settled, step by step, into any lower minimum that it reaches with its charge kept, either over less than 0.2 eV or, if that minimum is no hop away, by a way no higher than its lowest hop. The film wasn't annealed about it. At −1 it's the ion N³⁻ at the chosen O's site, or within 2.5 Å of it. At 0 that N has one hole, and at +1 it's bonded to a neighbouring O, wherever the two then lie. A lone N with two holes, or one that is bonded to several O, wasn't searched. A single hole counts as trapped if two atoms have at least 0.45 of its spin in r²SCAN, by Hirshfeld's moments. r²SCAN tends to spread a hole, and to distort the film too little about it. It may find none where a hybrid would, and the hybrids' single points may bind one too weakly. That, or a missed form, would make the correlation energy U too low. A formation energy has the Fermi level at the same method's conduction edge, counts N from ½N₂ and O from ½O₂ at rest, and has Kumagai and Oba's correction for a charge's images. A level (q/q′) is the Fermi level at which those charges' lowest forms tie. Unless they say otherwise, levels are counted from the same method's conduction edge in the perfect cell, with its atoms at rest, so a positive one is in the band. The valence edge is that cell's highest filled level, and a level under it means that the holes would rather be in the band. Two charges' forms may lie at different places, and what is calculated from both then includes the energy of that move. A site that has no such form, as one that traps nothing, has no value. At 30 sites of ten such defects in three compositions, r²SCAN's search was repeated with up to twice the starts and other random shakes. Of their 55 forms, 51 kept their energy within 0.05 eV. The other four differed by 0.3 to 0.5 eV (20 to 35% of r²SCAN's mean gap), two each way, so a search can miss a lower form. In cells four times as large, relaxed again in r²SCAN at the lower cutoff and with no new search, 55 formation energies moved by 0.13 eV, and 39 levels by 0.12 (root mean squares; both about 9% of that gap). Those of charged added O, of two holes and of two trapped electrons moved by up to 0.5. At the same structures, 16 r²SCAN levels differed in VASP by 0.04 eV, and 47 formation energies by 0.08 (root mean squares; 3 and 6% of that gap). From each method's conduction edge, 27 two-electron levels of added O, and of N, F or Cl in an O's place, lay on average 0.60 eV higher in r²SCAN than in the RPA with G₀W₀'s edge, and 0.42 higher in HSE06 (20 and 14% of G₀W₀'s gap). DD-PBE0's and HISS's differed from the RPA's by 2 and 4% of it (root mean squares). No energy or level of this defect in an amorphous film was compared with a measurement, so those and their trends with composition are unchecked. In crystals, the enthalpies of making Zn₃N₂, GaN and InN from their metals' oxides and N₂, with O₂ given off, were compared with measured ones, at 298 K and with r²SCAN's harmonic modes. HSE06's were 8% too low (0.39 eV for each N; a root mean square), which misses our bar of 0.2 eV, DD-PBE0's 8%, r²SCAN's 6% and HISS's 3%. HSE06's changes between metals were off by 22% of the measured changes, within our bar of 50%. In crystalline ZnO, the (0/−1) level's depth under the conduction edge was compared with a measured optical threshold. HSE06's was 45% too shallow (0.95 eV), which misses our bar of 0.3 eV, r²SCAN's 72%, DD-PBE0's 30% and HISS's 27%, though a threshold can overstate a level's depth. There HSE06 puts most of the neutral form's hole on N, as is observed. The level's change between oxides is unchecked. HSE06's gap of amorphous InGaZnO₄ is 21% under measured ones, and DD-PBE0's and HISS's are 8 to 9% over."], "members": [{"member": "cell 1, site 81 (InGa2)", "r²SCAN": 0.79, "HSE06": 1.7, "DD-PBE0": 2.19, "HISS": 1.85, "HSE06, relaxed": 1.72}, {"member": "cell 1, site 94 (In3)", "note": "Its charges' forms lie 2.6 Å apart.", "r²SCAN": 0.13, "HSE06": 1.23, "DD-PBE0": 1.75, "HISS": 1.65, "HSE06, relaxed": 1.27}, {"member": "cell 1, site 97 (InGa2Zn)", "note": "Its defect led to a lower form of the cell.", "r²SCAN": 0.6, "HSE06": 1.78, "DD-PBE0": 2.33, "HISS": 2.33, "HSE06, relaxed": 1.79}, {"member": "cell 1, site 98 (InGaZn)", "r²SCAN": 0.43, "HSE06": 1.47, "DD-PBE0": 1.97, "HISS": 1.72, "HSE06, relaxed": 1.49}, {"member": "cell 2, site 136 (GaZn2)", "r²SCAN": 0.12, "HSE06": 1.14, "DD-PBE0": 1.62, "HISS": 1.4, "HSE06, relaxed": 1.17}, {"member": "cell 2, site 148 (In2GaZn)", "r²SCAN": 0.61, "HSE06": 1.62, "DD-PBE0": 2.13, "HISS": 1.92, "HSE06, relaxed": 1.67}, {"member": "cell 2, site 164 (InGaZn)", "r²SCAN": 0.38, "HSE06": 1.35, "DD-PBE0": 1.85, "HISS": 1.61, "HSE06, relaxed": 1.38}, {"member": "cell 2, site 83 (InGaZn2)", "r²SCAN": 1.12, "HSE06": 2.18, "DD-PBE0": 2.69, "HISS": 2.56, "HSE06, relaxed": 2.2}, {"member": "cell 3, site 110 (In2Zn)", "r²SCAN": -0.06, "HSE06": 0.95, "DD-PBE0": 1.44, "HISS": 1.21, "HSE06, relaxed": 0.98}, {"member": "cell 3, site 145 (Ga2Zn)", "r²SCAN": 0.57, "HSE06": 1.75, "DD-PBE0": 2.27, "HISS": 2.15, "HSE06, relaxed": 1.73}, {"member": "cell 3, site 151 (In3Zn)", "r²SCAN": -0.35, "HSE06": 0.68, "DD-PBE0": 1.19, "HISS": 0.96, "HSE06, relaxed": 0.68}, {"member": "cell 3, site 72 (In2GaZn)", "r²SCAN": 0.46, "HSE06": 1.54, "DD-PBE0": 2.04, "HISS": 1.8, "HSE06, relaxed": 1.52}, {"member": "cell 4, site 130 (Ga2Zn)", "note": "Its charges' forms lie 2.5 Å apart.", "r²SCAN": 0.64, "HSE06": 1.7, "DD-PBE0": 2.23, "HISS": 2.19}, {"member": "cell 4, site 136 (In3Ga)", "note": "Its charges' forms lie 3.1 Å apart.", "r²SCAN": 0.86, "HSE06": 1.91, "DD-PBE0": 2.44, "HISS": 2.34, "HSE06, relaxed": 1.95}, {"member": "cell 4, site 162 (InGaZn)", "r²SCAN": 1.16, "HSE06": 2.21, "DD-PBE0": 2.73, "HISS": 2.61, "HSE06, relaxed": 2.27}, {"member": "cell 4, site 92 (In3Zn)", "r²SCAN": -0.17, "HSE06": 0.89, "DD-PBE0": 1.4, "HISS": 1.21, "HSE06, relaxed": 0.96}, {"member": "cell 5, site 102 (In2GaZn)", "r²SCAN": 0.47, "HSE06": 1.52, "DD-PBE0": 2.04, "HISS": 1.92, "HSE06, relaxed": 1.52}, {"member": "cell 5, site 152 (InGaZn)", "r²SCAN": 0.11, "HSE06": 1.15, "DD-PBE0": 1.67, "HISS": 1.5, "HSE06, relaxed": 1.17}, {"member": "cell 5, site 92 (In3Ga)", "r²SCAN": 0.77, "HSE06": 1.88, "DD-PBE0": 2.4, "HISS": 2.2, "HSE06, relaxed": 1.9}, {"member": "cell 5, site 96 (InGa2Zn)", "note": "Its defect led to a lower form of the cell.", "r²SCAN": 1.25, "HSE06": 2.35, "DD-PBE0": 2.88, "HISS": 2.75, "HSE06, relaxed": 2.35}, {"member": "cell 6, site 119 (In3Zn)", "r²SCAN": 0.13, "HSE06": 1.14, "DD-PBE0": 1.66, "HISS": 1.58, "HSE06, relaxed": 1.17}, {"member": "cell 6, site 132 (GaZn3)", "r²SCAN": 0.17, "HSE06": 1.45, "DD-PBE0": 2.02, "HISS": 2.06, "HSE06, relaxed": 1.45}, {"member": "cell 6, site 166 (InGaZn2)", "note": "Its charges' forms lie 2.2 Å apart.", "r²SCAN": 0.72, "HSE06": 1.83, "DD-PBE0": 2.36, "HISS": 2.3, "HSE06, relaxed": 1.86}, {"member": "cell 6, site 73 (In3Ga)", "note": "Its charges' forms lie 2.2 Å apart.", "r²SCAN": -0.01, "HSE06": 1.09, "DD-PBE0": 1.61, "HISS": 1.52, "HSE06, relaxed": 1.13}, {"member": "cell 7, site 114 (InGa2Zn)", "r²SCAN": 0.31, "HSE06": 1.34, "DD-PBE0": 1.85, "HISS": 1.66, "HSE06, relaxed": 1.38}, {"member": "cell 7, site 117 (InGaZn)", "HSE06": 1.69, "DD-PBE0": 2.21, "HISS": 2.09, "HSE06, relaxed": 1.72}, {"member": "cell 7, site 140 (In2Ga)", "r²SCAN": 0.02, "HSE06": 1.01, "DD-PBE0": 1.51, "HISS": 1.32, "HSE06, relaxed": 1.03}, {"member": "cell 7, site 153 (InGaZn)", "r²SCAN": 0.53, "HSE06": 1.69, "DD-PBE0": 2.24, "HISS": 2.25, "HSE06, relaxed": 1.69}, {"member": "cell 8, site 114 (Ga2Zn)", "r²SCAN": 0.12, "HSE06": 1.21, "DD-PBE0": 1.73, "HISS": 1.58, "HSE06, relaxed": 1.25}, {"member": "cell 8, site 126 (Ga2Zn)", "r²SCAN": 0.65, "HSE06": 1.71, "DD-PBE0": 2.22, "HISS": 1.99, "HSE06, relaxed": 1.75}, {"member": "cell 8, site 155 (In3Zn)", "r²SCAN": -0.04, "HSE06": 0.99, "DD-PBE0": 1.49, "HISS": 1.3, "HSE06, relaxed": 1.03}, {"member": "cell 8, site 160 (InZn3)", "note": "Its charges' forms lie 2.1 Å apart.", "r²SCAN": 0.52, "HSE06": 1.61, "DD-PBE0": 2.12, "HISS": 1.98, "HSE06, relaxed": 1.64}]}, {"quantity": "the level (0/−1) over the valence edge, in eV", "methods_and_checks": ["Plane-wave PAW DFT in our DFT code, in periodic amorphous cells of about 72 metal atoms that a learned potential quenched and r²SCAN relaxed. r²SCAN found the structures, and the hybrids are single points there. DD-PBE0 has 1/ε∞ of exact exchange, and HISS is a double range-separated hybrid. Each site is an O that was chosen at random, apart from its cell's others. \"HSE06, relaxed\" is no single point, but has each structure converged again in HSE06. At each charge DFT relaxed starting structures about the site. Where a first round of those gave a form of the wanted sort, with an even number of electrons, a learned potential proposed more. The lowest form of that sort was taken, which needn't be the lowest in the cell. Where hops were searched, it then settled, step by step, into any lower minimum that it reaches with its charge kept, either over less than 0.2 eV or, if that minimum is no hop away, by a way no higher than its lowest hop. The film wasn't annealed about it. At −1 it's the ion N³⁻ at the chosen O's site, or within 2.5 Å of it. At 0 that N has one hole, and at +1 it's bonded to a neighbouring O, wherever the two then lie. A lone N with two holes, or one that is bonded to several O, wasn't searched. A single hole counts as trapped if two atoms have at least 0.45 of its spin in r²SCAN, by Hirshfeld's moments. r²SCAN tends to spread a hole, and to distort the film too little about it. It may find none where a hybrid would, and the hybrids' single points may bind one too weakly. That, or a missed form, would make the correlation energy U too low. A formation energy has the Fermi level at the same method's conduction edge, counts N from ½N₂ and O from ½O₂ at rest, and has Kumagai and Oba's correction for a charge's images. A level (q/q′) is the Fermi level at which those charges' lowest forms tie. Unless they say otherwise, levels are counted from the same method's conduction edge in the perfect cell, with its atoms at rest, so a positive one is in the band. The valence edge is that cell's highest filled level, and a level under it means that the holes would rather be in the band. Two charges' forms may lie at different places, and what is calculated from both then includes the energy of that move. A site that has no such form, as one that traps nothing, has no value. At 30 sites of ten such defects in three compositions, r²SCAN's search was repeated with up to twice the starts and other random shakes. Of their 55 forms, 51 kept their energy within 0.05 eV. The other four differed by 0.3 to 0.5 eV (20 to 35% of r²SCAN's mean gap), two each way, so a search can miss a lower form. In cells four times as large, relaxed again in r²SCAN at the lower cutoff and with no new search, 55 formation energies moved by 0.13 eV, and 39 levels by 0.12 (root mean squares; both about 9% of that gap). Those of charged added O, of two holes and of two trapped electrons moved by up to 0.5. At the same structures, 16 r²SCAN levels differed in VASP by 0.04 eV, and 47 formation energies by 0.08 (root mean squares; 3 and 6% of that gap). From each method's conduction edge, 27 two-electron levels of added O, and of N, F or Cl in an O's place, lay on average 0.60 eV higher in r²SCAN than in the RPA with G₀W₀'s edge, and 0.42 higher in HSE06 (20 and 14% of G₀W₀'s gap). DD-PBE0's and HISS's differed from the RPA's by 2 and 4% of it (root mean squares). No energy or level of this defect in an amorphous film was compared with a measurement, so those and their trends with composition are unchecked. In crystals, the enthalpies of making Zn₃N₂, GaN and InN from their metals' oxides and N₂, with O₂ given off, were compared with measured ones, at 298 K and with r²SCAN's harmonic modes. HSE06's were 8% too low (0.39 eV for each N; a root mean square), which misses our bar of 0.2 eV, DD-PBE0's 8%, r²SCAN's 6% and HISS's 3%. HSE06's changes between metals were off by 22% of the measured changes, within our bar of 50%. In crystalline ZnO, the (0/−1) level's depth under the conduction edge was compared with a measured optical threshold. HSE06's was 45% too shallow (0.95 eV), which misses our bar of 0.3 eV, r²SCAN's 72%, DD-PBE0's 30% and HISS's 27%, though a threshold can overstate a level's depth. There HSE06 puts most of the neutral form's hole on N, as is observed. The level's change between oxides is unchecked. HSE06's gap of amorphous InGaZnO₄ is 21% under measured ones, and DD-PBE0's and HISS's are 8 to 9% over."], "members": [{"member": "cell 1, site 81 (InGa2)", "r²SCAN": 0.99, "HSE06": 1.8, "DD-PBE0": 2.37, "HISS": 2.44, "HSE06, relaxed": 1.8}, {"member": "cell 1, site 94 (In3)", "r²SCAN": 0.94, "HSE06": 1.8, "DD-PBE0": 2.38, "HISS": 2.53, "HSE06, relaxed": 1.8}, {"member": "cell 1, site 97 (InGa2Zn)", "note": "Its defect led to a lower form of the cell.", "r²SCAN": 0.4, "HSE06": 1.11, "DD-PBE0": 1.62, "HISS": 1.47, "HSE06, relaxed": 1.13}, {"member": "cell 1, site 98 (InGaZn)", "r²SCAN": 0.71, "HSE06": 1.49, "DD-PBE0": 2.06, "HISS": 2.16, "HSE06, relaxed": 1.5}, {"member": "cell 2, site 136 (GaZn2)", "r²SCAN": 1.04, "HSE06": 1.92, "DD-PBE0": 2.5, "HISS": 2.66, "HSE06, relaxed": 1.95}, {"member": "cell 2, site 148 (In2GaZn)", "r²SCAN": 0.77, "HSE06": 1.57, "DD-PBE0": 2.13, "HISS": 2.17, "HSE06, relaxed": 1.6}, {"member": "cell 2, site 164 (InGaZn)", "r²SCAN": 1.31, "HSE06": 2.16, "DD-PBE0": 2.73, "HISS": 2.83, "HSE06, relaxed": 2.19}, {"member": "cell 2, site 83 (InGaZn2)", "r²SCAN": 1.06, "HSE06": 1.9, "DD-PBE0": 2.47, "HISS": 2.57, "HSE06, relaxed": 1.92}, {"member": "cell 3, site 110 (In2Zn)", "note": "One of its forms is shallow in r²SCAN.", "HSE06": 2.23, "DD-PBE0": 2.8, "HISS": 2.87, "HSE06, relaxed": 2.23}, {"member": "cell 3, site 145 (Ga2Zn)", "r²SCAN": 0.78, "HSE06": 1.54, "DD-PBE0": 2.1, "HISS": 2.11, "HSE06, relaxed": 1.51}, {"member": "cell 3, site 151 (In3Zn)", "r²SCAN": 0.5, "HSE06": 1.24, "DD-PBE0": 1.79, "HISS": 1.79, "HSE06, relaxed": 1.22}, {"member": "cell 3, site 72 (In2GaZn)", "r²SCAN": 0.74, "HSE06": 1.57, "DD-PBE0": 2.14, "HISS": 2.23, "HSE06, relaxed": 1.54}, {"member": "cell 4, site 130 (Ga2Zn)", "r²SCAN": 1.55, "HSE06": 2.33, "DD-PBE0": 2.9, "HISS": 2.97, "HSE06, relaxed": 2.38}, {"member": "cell 4, site 136 (In3Ga)", "r²SCAN": 0.69, "HSE06": 1.49, "DD-PBE0": 2.05, "HISS": 2.13, "HSE06, relaxed": 1.54}, {"member": "cell 4, site 162 (InGaZn)", "r²SCAN": 0.85, "HSE06": 1.68, "DD-PBE0": 2.27, "HISS": 2.47, "HSE06, relaxed": 1.73}, {"member": "cell 4, site 92 (In3Zn)", "r²SCAN": 0.69, "HSE06": 1.43, "DD-PBE0": 1.98, "HISS": 2.0, "HSE06, relaxed": 1.48}, {"member": "cell 5, site 102 (In2GaZn)", "r²SCAN": 0.91, "HSE06": 1.74, "DD-PBE0": 2.32, "HISS": 2.46, "HSE06, relaxed": 1.73}, {"member": "cell 5, site 152 (InGaZn)", "r²SCAN": 0.78, "HSE06": 1.59, "DD-PBE0": 2.16, "HISS": 2.25, "HSE06, relaxed": 1.58}, {"member": "cell 5, site 92 (In3Ga)", "r²SCAN": 0.52, "HSE06": 1.26, "DD-PBE0": 1.81, "HISS": 1.8, "HSE06, relaxed": 1.26}, {"member": "cell 5, site 96 (InGa2Zn)", "note": "Its defect led to a lower form of the cell.", "r²SCAN": 0.78, "HSE06": 1.52, "DD-PBE0": 2.06, "HISS": 2.06, "HSE06, relaxed": 1.56}, {"member": "cell 6, site 119 (In3Zn)", "r²SCAN": 0.67, "HSE06": 1.47, "DD-PBE0": 2.04, "HISS": 2.17, "HSE06, relaxed": 1.5}, {"member": "cell 6, site 132 (GaZn3)", "r²SCAN": 0.51, "HSE06": 1.09, "DD-PBE0": 1.62, "HISS": 1.59, "HSE06, relaxed": 1.14}, {"member": "cell 6, site 166 (InGaZn2)", "r²SCAN": 1.07, "HSE06": 1.86, "DD-PBE0": 2.42, "HISS": 2.5, "HSE06, relaxed": 1.88}, {"member": "cell 6, site 73 (In3Ga)", "HSE06": 1.55, "DD-PBE0": 2.11, "HISS": 2.18, "HSE06, relaxed": 1.57}, {"member": "cell 7, site 114 (InGa2Zn)", "r²SCAN": 0.64, "HSE06": 1.35, "DD-PBE0": 1.91, "HISS": 1.94, "HSE06, relaxed": 1.38}, {"member": "cell 7, site 117 (InGaZn)", "r²SCAN": 0.31, "HSE06": 1.1, "DD-PBE0": 1.66, "HISS": 1.76, "HSE06, relaxed": 1.15}, {"member": "cell 7, site 140 (In2Ga)", "note": "One of its forms is shallow in r²SCAN.", "r²SCAN": 1.43, "HSE06": 2.19, "DD-PBE0": 2.74, "HISS": 2.72, "HSE06, relaxed": 2.23}, {"member": "cell 7, site 153 (InGaZn)", "r²SCAN": 0.79, "HSE06": 1.6, "DD-PBE0": 2.17, "HISS": 2.28, "HSE06, relaxed": 1.62}, {"member": "cell 8, site 114 (Ga2Zn)", "r²SCAN": 1.19, "HSE06": 2.02, "DD-PBE0": 2.58, "HISS": 2.66, "HSE06, relaxed": 2.05}, {"member": "cell 8, site 126 (Ga2Zn)", "r²SCAN": 0.83, "HSE06": 1.63, "DD-PBE0": 2.2, "HISS": 2.29, "HSE06, relaxed": 1.66}, {"member": "cell 8, site 155 (In3Zn)", "r²SCAN": 0.7, "HSE06": 1.5, "DD-PBE0": 2.06, "HISS": 2.14, "HSE06, relaxed": 1.52}, {"member": "cell 8, site 160 (InZn3)", "r²SCAN": 1.21, "HSE06": 2.01, "DD-PBE0": 2.57, "HISS": 2.64, "HSE06, relaxed": 2.04}]}, {"quantity": "the correlation energy U, which is the second electron's level less the first's, in eV", "methods_and_checks": ["Plane-wave PAW DFT in our DFT code, in periodic amorphous cells of about 72 metal atoms that a learned potential quenched and r²SCAN relaxed. r²SCAN found the structures, and the hybrids are single points there. DD-PBE0 has 1/ε∞ of exact exchange, and HISS is a double range-separated hybrid. Each site is an O that was chosen at random, apart from its cell's others. \"HSE06, relaxed\" is no single point, but has each structure converged again in HSE06. At each charge DFT relaxed starting structures about the site. Where a first round of those gave a form of the wanted sort, with an even number of electrons, a learned potential proposed more. The lowest form of that sort was taken, which needn't be the lowest in the cell. Where hops were searched, it then settled, step by step, into any lower minimum that it reaches with its charge kept, either over less than 0.2 eV or, if that minimum is no hop away, by a way no higher than its lowest hop. The film wasn't annealed about it. At −1 it's the ion N³⁻ at the chosen O's site, or within 2.5 Å of it. At 0 that N has one hole, and at +1 it's bonded to a neighbouring O, wherever the two then lie. A lone N with two holes, or one that is bonded to several O, wasn't searched. A single hole counts as trapped if two atoms have at least 0.45 of its spin in r²SCAN, by Hirshfeld's moments. r²SCAN tends to spread a hole, and to distort the film too little about it. It may find none where a hybrid would, and the hybrids' single points may bind one too weakly. That, or a missed form, would make the correlation energy U too low. A formation energy has the Fermi level at the same method's conduction edge, counts N from ½N₂ and O from ½O₂ at rest, and has Kumagai and Oba's correction for a charge's images. A level (q/q′) is the Fermi level at which those charges' lowest forms tie. Unless they say otherwise, levels are counted from the same method's conduction edge in the perfect cell, with its atoms at rest, so a positive one is in the band. The valence edge is that cell's highest filled level, and a level under it means that the holes would rather be in the band. Two charges' forms may lie at different places, and what is calculated from both then includes the energy of that move. A site that has no such form, as one that traps nothing, has no value. At 30 sites of ten such defects in three compositions, r²SCAN's search was repeated with up to twice the starts and other random shakes. Of their 55 forms, 51 kept their energy within 0.05 eV. The other four differed by 0.3 to 0.5 eV (20 to 35% of r²SCAN's mean gap), two each way, so a search can miss a lower form. In cells four times as large, relaxed again in r²SCAN at the lower cutoff and with no new search, 55 formation energies moved by 0.13 eV, and 39 levels by 0.12 (root mean squares; both about 9% of that gap). Those of charged added O, of two holes and of two trapped electrons moved by up to 0.5. At the same structures, 16 r²SCAN levels differed in VASP by 0.04 eV, and 47 formation energies by 0.08 (root mean squares; 3 and 6% of that gap). From each method's conduction edge, 27 two-electron levels of added O, and of N, F or Cl in an O's place, lay on average 0.60 eV higher in r²SCAN than in the RPA with G₀W₀'s edge, and 0.42 higher in HSE06 (20 and 14% of G₀W₀'s gap). DD-PBE0's and HISS's differed from the RPA's by 2 and 4% of it (root mean squares). No energy or level of this defect in an amorphous film was compared with a measurement, so those and their trends with composition are unchecked. In crystals, the enthalpies of making Zn₃N₂, GaN and InN from their metals' oxides and N₂, with O₂ given off, were compared with measured ones, at 298 K and with r²SCAN's harmonic modes. HSE06's were 8% too low (0.39 eV for each N; a root mean square), which misses our bar of 0.2 eV, DD-PBE0's 8%, r²SCAN's 6% and HISS's 3%. HSE06's changes between metals were off by 22% of the measured changes, within our bar of 50%. In crystalline ZnO, the (0/−1) level's depth under the conduction edge was compared with a measured optical threshold. HSE06's was 45% too shallow (0.95 eV), which misses our bar of 0.3 eV, r²SCAN's 72%, DD-PBE0's 30% and HISS's 27%, though a threshold can overstate a level's depth. There HSE06 puts most of the neutral form's hole on N, as is observed. The level's change between oxides is unchecked. HSE06's gap of amorphous InGaZnO₄ is 21% under measured ones, and DD-PBE0's and HISS's are 8 to 9% over."], "members": [{"member": "cell 1, site 81 (InGa2)", "r²SCAN": 0.2, "HSE06": 0.1, "DD-PBE0": 0.18, "HISS": 0.59, "HSE06, relaxed": 0.08}, {"member": "cell 1, site 94 (In3)", "note": "Its charges' forms lie up to 2.7 Å apart.", "HSE06": 0.57, "DD-PBE0": 0.63, "HISS": 0.88, "HSE06, relaxed": 0.53}, {"member": "cell 1, site 97 (InGa2Zn)", "note": "Its defect led to a lower form of the cell.", "r²SCAN": -0.19, "DD-PBE0": -0.71, "HISS": -0.86, "HSE06, relaxed": -0.67}, {"member": "cell 1, site 98 (InGaZn)", "r²SCAN": 0.27, "HSE06": 0.03, "DD-PBE0": 0.09, "HISS": 0.43, "HSE06, relaxed": 0.01}, {"member": "cell 2, site 136 (GaZn2)", "r²SCAN": 0.92, "HSE06": 0.78, "DD-PBE0": 0.88, "HISS": 1.27, "HSE06, relaxed": 0.78}, {"member": "cell 2, site 148 (In2GaZn)", "r²SCAN": 0.16, "HSE06": -0.05, "DD-PBE0": 0.0, "HISS": 0.25, "HSE06, relaxed": -0.07}, {"member": "cell 2, site 164 (InGaZn)", "r²SCAN": 0.93, "DD-PBE0": 0.88, "HISS": 1.22}, {"member": "cell 2, site 83 (InGaZn2)", "r²SCAN": -0.06, "HSE06": -0.28, "DD-PBE0": -0.21, "HISS": 0.0, "HSE06, relaxed": -0.27}, {"member": "cell 3, site 110 (In2Zn)", "note": "One of its forms is shallow in r²SCAN.", "r²SCAN": 1.43, "HSE06": 1.28, "DD-PBE0": 1.36, "HISS": 1.66, "HSE06, relaxed": 1.25}, {"member": "cell 3, site 145 (Ga2Zn)", "r²SCAN": 0.21, "HSE06": -0.2, "DD-PBE0": -0.17, "HISS": -0.04, "HSE06, relaxed": -0.23}, {"member": "cell 3, site 151 (In3Zn)", "r²SCAN": 0.85, "HSE06": 0.56, "DD-PBE0": 0.6, "HISS": 0.83, "HSE06, relaxed": 0.54}, {"member": "cell 3, site 72 (In2GaZn)", "r²SCAN": 0.28, "HSE06": 0.03, "DD-PBE0": 0.1, "HISS": 0.43, "HSE06, relaxed": 0.02}, {"member": "cell 4, site 130 (Ga2Zn)", "note": "Its charges' forms lie up to 2.5 Å apart.", "r²SCAN": 0.91, "HSE06": 0.64, "DD-PBE0": 0.67, "HISS": 0.78}, {"member": "cell 4, site 136 (In3Ga)", "note": "Its charges' forms lie up to 3.1 Å apart.", "r²SCAN": -0.16, "HSE06": -0.42, "DD-PBE0": -0.39, "HISS": -0.21, "HSE06, relaxed": -0.41}, {"member": "cell 4, site 162 (InGaZn)", "note": "Its charges' forms lie up to 2.1 Å apart.", "r²SCAN": -0.31, "HSE06": -0.53, "DD-PBE0": -0.46, "HISS": -0.14, "HSE06, relaxed": -0.54}, {"member": "cell 4, site 92 (In3Zn)", "r²SCAN": 0.85, "HSE06": 0.54, "DD-PBE0": 0.58, "HISS": 0.8, "HSE06, relaxed": 0.53}, {"member": "cell 5, site 102 (In2GaZn)", "r²SCAN": 0.44, "HSE06": 0.23, "DD-PBE0": 0.28, "HISS": 0.54, "HSE06, relaxed": 0.21}, {"member": "cell 5, site 152 (InGaZn)", "r²SCAN": 0.67, "HSE06": 0.44, "DD-PBE0": 0.49, "HISS": 0.75, "HSE06, relaxed": 0.42}, {"member": "cell 5, site 92 (In3Ga)", "r²SCAN": -0.25, "DD-PBE0": -0.59, "HISS": -0.4, "HSE06, relaxed": -0.64}, {"member": "cell 5, site 96 (InGa2Zn)", "note": "Its defect led to a lower form of the cell.", "r²SCAN": -0.47, "HSE06": -0.83, "DD-PBE0": -0.82, "HISS": -0.68, "HSE06, relaxed": -0.8}, {"member": "cell 6, site 119 (In3Zn)", "r²SCAN": 0.54, "HSE06": 0.33, "DD-PBE0": 0.38, "HISS": 0.59, "HSE06, relaxed": 0.33}, {"member": "cell 6, site 132 (GaZn3)", "r²SCAN": 0.34, "HSE06": -0.35, "DD-PBE0": -0.41, "HISS": -0.47, "HSE06, relaxed": -0.31}, {"member": "cell 6, site 166 (InGaZn2)", "note": "Its charges' forms lie up to 2.3 Å apart.", "r²SCAN": 0.35, "HSE06": 0.03, "DD-PBE0": 0.06, "HISS": 0.2, "HSE06, relaxed": 0.01}, {"member": "cell 6, site 73 (In3Ga)", "note": "Its charges' forms lie up to 2.2 Å apart.", "HSE06": 0.46, "DD-PBE0": 0.5, "HSE06, relaxed": 0.44}, {"member": "cell 7, site 114 (InGa2Zn)", "r²SCAN": 0.33, "HSE06": 0.01, "DD-PBE0": 0.06, "HISS": 0.28, "HSE06, relaxed": 0.0}, {"member": "cell 7, site 117 (InGaZn)", "r²SCAN": -0.31, "HSE06": -0.59, "DD-PBE0": -0.54, "HISS": -0.33, "HSE06, relaxed": -0.58}, {"member": "cell 7, site 140 (In2Ga)", "note": "One of its forms is shallow in r²SCAN.", "r²SCAN": 1.41, "HSE06": 1.17, "DD-PBE0": 1.23, "HISS": 1.4, "HSE06, relaxed": 1.2}, {"member": "cell 7, site 153 (InGaZn)", "r²SCAN": 0.26, "HSE06": -0.09, "DD-PBE0": -0.07, "HISS": 0.02, "HSE06, relaxed": -0.07}, {"member": "cell 8, site 114 (Ga2Zn)", "r²SCAN": 1.07, "DD-PBE0": 0.85, "HISS": 1.09, "HSE06, relaxed": 0.8}, {"member": "cell 8, site 126 (Ga2Zn)", "r²SCAN": 0.18, "HSE06": -0.07, "DD-PBE0": -0.02, "HISS": 0.3, "HSE06, relaxed": -0.09}, {"member": "cell 8, site 155 (In3Zn)", "r²SCAN": 0.74, "HSE06": 0.51, "DD-PBE0": 0.57, "HISS": 0.84, "HSE06, relaxed": 0.49}, {"member": "cell 8, site 160 (InZn3)", "note": "Its charges' forms lie up to 2.1 Å apart.", "r²SCAN": 0.68, "HSE06": 0.4, "HSE06, relaxed": 0.4}]}, {"quantity": "the formation energy at charge +1, in eV", "methods_and_checks": ["Plane-wave PAW DFT in our DFT code, in periodic amorphous cells of about 72 metal atoms that a learned potential quenched and r²SCAN relaxed. r²SCAN found the structures, and the hybrids are single points there. DD-PBE0 has 1/ε∞ of exact exchange, and HISS is a double range-separated hybrid. Each site is an O that was chosen at random, apart from its cell's others. \"HSE06, relaxed\" is no single point, but has each structure converged again in HSE06. At each charge DFT relaxed starting structures about the site. Where a first round of those gave a form of the wanted sort, with an even number of electrons, a learned potential proposed more. The lowest form of that sort was taken, which needn't be the lowest in the cell. Where hops were searched, it then settled, step by step, into any lower minimum that it reaches with its charge kept, either over less than 0.2 eV or, if that minimum is no hop away, by a way no higher than its lowest hop. The film wasn't annealed about it. At −1 it's the ion N³⁻ at the chosen O's site, or within 2.5 Å of it. At 0 that N has one hole, and at +1 it's bonded to a neighbouring O, wherever the two then lie. A lone N with two holes, or one that is bonded to several O, wasn't searched. A single hole counts as trapped if two atoms have at least 0.45 of its spin in r²SCAN, by Hirshfeld's moments. r²SCAN tends to spread a hole, and to distort the film too little about it. It may find none where a hybrid would, and the hybrids' single points may bind one too weakly. That, or a missed form, would make the correlation energy U too low. A formation energy has the Fermi level at the same method's conduction edge, counts N from ½N₂ and O from ½O₂ at rest, and has Kumagai and Oba's correction for a charge's images. A level (q/q′) is the Fermi level at which those charges' lowest forms tie. Unless they say otherwise, levels are counted from the same method's conduction edge in the perfect cell, with its atoms at rest, so a positive one is in the band. The valence edge is that cell's highest filled level, and a level under it means that the holes would rather be in the band. Two charges' forms may lie at different places, and what is calculated from both then includes the energy of that move. A site that has no such form, as one that traps nothing, has no value. At 30 sites of ten such defects in three compositions, r²SCAN's search was repeated with up to twice the starts and other random shakes. Of their 55 forms, 51 kept their energy within 0.05 eV. The other four differed by 0.3 to 0.5 eV (20 to 35% of r²SCAN's mean gap), two each way, so a search can miss a lower form. In cells four times as large, relaxed again in r²SCAN at the lower cutoff and with no new search, 55 formation energies moved by 0.13 eV, and 39 levels by 0.12 (root mean squares; both about 9% of that gap). Those of charged added O, of two holes and of two trapped electrons moved by up to 0.5. At the same structures, 16 r²SCAN levels differed in VASP by 0.04 eV, and 47 formation energies by 0.08 (root mean squares; 3 and 6% of that gap). From each method's conduction edge, 27 two-electron levels of added O, and of N, F or Cl in an O's place, lay on average 0.60 eV higher in r²SCAN than in the RPA with G₀W₀'s edge, and 0.42 higher in HSE06 (20 and 14% of G₀W₀'s gap). DD-PBE0's and HISS's differed from the RPA's by 2 and 4% of it (root mean squares). No energy or level of this defect in an amorphous film was compared with a measurement, so those and their trends with composition are unchecked. In crystals, the enthalpies of making Zn₃N₂, GaN and InN from their metals' oxides and N₂, with O₂ given off, were compared with measured ones, at 298 K and with r²SCAN's harmonic modes. HSE06's were 8% too low (0.39 eV for each N; a root mean square), which misses our bar of 0.2 eV, DD-PBE0's 8%, r²SCAN's 6% and HISS's 3%. HSE06's changes between metals were off by 22% of the measured changes, within our bar of 50%. In crystalline ZnO, the (0/−1) level's depth under the conduction edge was compared with a measured optical threshold. HSE06's was 45% too shallow (0.95 eV), which misses our bar of 0.3 eV, r²SCAN's 72%, DD-PBE0's 30% and HISS's 27%, though a threshold can overstate a level's depth. There HSE06 puts most of the neutral form's hole on N, as is observed. The level's change between oxides is unchecked. HSE06's gap of amorphous InGaZnO₄ is 21% under measured ones, and DD-PBE0's and HISS's are 8 to 9% over."], "members": [{"member": "cell 1, site 81 (InGa2)", "r²SCAN": 4.94, "HSE06": 5.16, "DD-PBE0": 5.6, "HISS": 5.86, "HSE06, relaxed": 5.17}, {"member": "cell 1, site 94 (In3)", "r²SCAN": 5.78, "HSE06": 5.8, "DD-PBE0": 6.23, "HISS": 6.31, "HSE06, relaxed": 5.81}, {"member": "cell 1, site 97 (InGa2Zn)", "note": "Its defect led to a lower form of the cell.", "r²SCAN": 5.51, "HSE06": 5.53, "DD-PBE0": 5.93, "HISS": 5.92, "HSE06, relaxed": 5.55}, {"member": "cell 1, site 98 (InGaZn)", "r²SCAN": 5.54, "HSE06": 5.68, "DD-PBE0": 6.12, "HISS": 6.33, "HSE06, relaxed": 5.7}, {"member": "cell 2, site 136 (GaZn2)", "r²SCAN": 5.52, "HSE06": 5.78, "DD-PBE0": 6.26, "HISS": 6.54, "HSE06, relaxed": 5.81}, {"member": "cell 2, site 148 (In2GaZn)", "r²SCAN": 5.54, "HSE06": 5.77, "DD-PBE0": 6.24, "HISS": 6.55, "HSE06, relaxed": 5.77}, {"member": "cell 2, site 164 (InGaZn)", "r²SCAN": 5.42, "HSE06": 5.68, "DD-PBE0": 6.13, "HISS": 6.42, "HSE06, relaxed": 5.7}, {"member": "cell 2, site 83 (InGaZn2)", "r²SCAN": 4.7, "HSE06": 4.85, "DD-PBE0": 5.29, "HISS": 5.42, "HSE06, relaxed": 4.89}, {"member": "cell 3, site 110 (In2Zn)", "r²SCAN": 5.63, "HSE06": 5.8, "DD-PBE0": 6.26, "HISS": 6.5, "HSE06, relaxed": 5.81}, {"member": "cell 3, site 145 (Ga2Zn)", "r²SCAN": 5.12, "HSE06": 5.16, "DD-PBE0": 5.59, "HISS": 5.71, "HSE06, relaxed": 5.21}, {"member": "cell 3, site 151 (In3Zn)", "r²SCAN": 6.42, "HSE06": 6.6, "DD-PBE0": 7.06, "HISS": 7.35, "HSE06, relaxed": 6.64}, {"member": "cell 3, site 72 (In2GaZn)", "r²SCAN": 5.4, "HSE06": 5.49, "DD-PBE0": 5.94, "HISS": 6.17, "HSE06, relaxed": 5.55}, {"member": "cell 4, site 130 (Ga2Zn)", "r²SCAN": 5.24, "HSE06": 5.37, "DD-PBE0": 5.79, "HISS": 5.85}, {"member": "cell 4, site 136 (In3Ga)", "r²SCAN": 5.72, "HSE06": 5.86, "DD-PBE0": 6.3, "HISS": 6.46, "HSE06, relaxed": 5.89}, {"member": "cell 4, site 162 (InGaZn)", "r²SCAN": 5.09, "HSE06": 5.21, "DD-PBE0": 5.64, "HISS": 5.75, "HSE06, relaxed": 5.23}, {"member": "cell 4, site 92 (In3Zn)", "r²SCAN": 6.48, "HSE06": 6.62, "DD-PBE0": 7.07, "HISS": 7.32, "HSE06, relaxed": 6.62}, {"member": "cell 5, site 102 (In2GaZn)", "r²SCAN": 5.67, "HSE06": 5.79, "DD-PBE0": 6.22, "HISS": 6.36, "HSE06, relaxed": 5.82}, {"member": "cell 5, site 152 (InGaZn)", "r²SCAN": 5.73, "HSE06": 5.85, "DD-PBE0": 6.28, "HISS": 6.43, "HSE06, relaxed": 5.87}, {"member": "cell 5, site 92 (In3Ga)", "r²SCAN": 5.59, "HSE06": 5.69, "DD-PBE0": 6.14, "HISS": 6.43, "HSE06, relaxed": 5.69}, {"member": "cell 5, site 96 (InGa2Zn)", "note": "Its defect led to a lower form of the cell.", "r²SCAN": 4.96, "HSE06": 5.17, "DD-PBE0": 5.61, "HISS": 5.83, "HSE06, relaxed": 5.19}, {"member": "cell 6, site 119 (In3Zn)", "r²SCAN": 6.2, "HSE06": 6.3, "DD-PBE0": 6.73, "HISS": 6.86, "HSE06, relaxed": 6.29}, {"member": "cell 6, site 132 (GaZn3)", "r²SCAN": 5.85, "HSE06": 5.98, "DD-PBE0": 6.41, "HISS": 6.54, "HSE06, relaxed": 5.98}, {"member": "cell 6, site 166 (InGaZn2)", "r²SCAN": 5.21, "HSE06": 5.31, "DD-PBE0": 5.74, "HISS": 5.92, "HSE06, relaxed": 5.31}, {"member": "cell 6, site 73 (In3Ga)", "r²SCAN": 6.26, "HSE06": 6.33, "DD-PBE0": 6.77, "HISS": 6.97, "HSE06, relaxed": 6.32}, {"member": "cell 7, site 114 (InGa2Zn)", "r²SCAN": 5.39, "HSE06": 5.58, "DD-PBE0": 6.03, "HISS": 6.25, "HSE06, relaxed": 5.62}, {"member": "cell 7, site 117 (InGaZn)", "r²SCAN": 5.2, "HSE06": 5.35, "DD-PBE0": 5.78, "HISS": 5.91, "HSE06, relaxed": 5.37}, {"member": "cell 7, site 140 (In2Ga)", "r²SCAN": 5.67, "HSE06": 5.84, "DD-PBE0": 6.29, "HISS": 6.51, "HSE06, relaxed": 5.89}, {"member": "cell 7, site 153 (InGaZn)", "r²SCAN": 5.46, "HSE06": 5.5, "DD-PBE0": 5.91, "HISS": 5.93, "HSE06, relaxed": 5.56}, {"member": "cell 8, site 114 (Ga2Zn)", "r²SCAN": 5.77, "HSE06": 5.93, "DD-PBE0": 6.35, "HISS": 6.49, "HSE06, relaxed": 5.94}, {"member": "cell 8, site 126 (Ga2Zn)", "r²SCAN": 5.54, "HSE06": 5.68, "DD-PBE0": 6.13, "HISS": 6.36, "HSE06, relaxed": 5.71}, {"member": "cell 8, site 155 (In3Zn)", "r²SCAN": 6.24, "HSE06": 6.39, "DD-PBE0": 6.84, "HISS": 7.07, "HSE06, relaxed": 6.41}, {"member": "cell 8, site 160 (InZn3)", "r²SCAN": 5.54, "HSE06": 5.67, "DD-PBE0": 6.11, "HISS": 6.26, "HSE06, relaxed": 5.69}], "agreement": {"margin": 0.05, "all methods": {"on_each_member's_sign": {"agree": 32, "disagree": 0}, "on_each_pair's_order": {"agree": 388, "disagree": 32, "too_close_to_tell": 76}}, "HSE06 against r²SCAN": {"on_each_member's_sign": {"agree": 32, "disagree": 0}, "on_each_pair's_order": {"agree": 425, "disagree": 4, "too_close_to_tell": 67}, "mean_difference": 0.137, "mean_absolute_difference_as_percent_of_the_mean_size": 2.5, "mean_absolute_difference_in_changes_between_members_as_percent_of_their_mean_size": 14.6}, "DD-PBE0 against r²SCAN": {"on_each_member's_sign": {"agree": 32, "disagree": 0}, "on_each_pair's_order": {"agree": 420, "disagree": 6, "too_close_to_tell": 70}, "mean_difference": 0.577, "mean_absolute_difference_as_percent_of_the_mean_size": 10.4, "mean_absolute_difference_in_changes_between_members_as_percent_of_their_mean_size": 17.4}, "HISS against r²SCAN": {"on_each_member's_sign": {"agree": 32, "disagree": 0}, "on_each_pair's_order": {"agree": 390, "disagree": 31, "too_close_to_tell": 75}, "mean_difference": 0.758, "mean_absolute_difference_as_percent_of_the_mean_size": 13.6, "mean_absolute_difference_in_changes_between_members_as_percent_of_their_mean_size": 34.9}, "HSE06, relaxed against r²SCAN": {"on_each_member's_sign": {"agree": 31, "disagree": 0}, "on_each_pair's_order": {"agree": 396, "disagree": 6, "too_close_to_tell": 63}, "mean_difference": 0.159, "mean_absolute_difference_as_percent_of_the_mean_size": 2.8, "mean_absolute_difference_in_changes_between_members_as_percent_of_their_mean_size": 15.4}}}, {"quantity": "the formation energy at charge 0, in eV", "methods_and_checks": ["Plane-wave PAW DFT in our DFT code, in periodic amorphous cells of about 72 metal atoms that a learned potential quenched and r²SCAN relaxed. r²SCAN found the structures, and the hybrids are single points there. DD-PBE0 has 1/ε∞ of exact exchange, and HISS is a double range-separated hybrid. Each site is an O that was chosen at random, apart from its cell's others. \"HSE06, relaxed\" is no single point, but has each structure converged again in HSE06. At each charge DFT relaxed starting structures about the site. Where a first round of those gave a form of the wanted sort, with an even number of electrons, a learned potential proposed more. The lowest form of that sort was taken, which needn't be the lowest in the cell. Where hops were searched, it then settled, step by step, into any lower minimum that it reaches with its charge kept, either over less than 0.2 eV or, if that minimum is no hop away, by a way no higher than its lowest hop. The film wasn't annealed about it. At −1 it's the ion N³⁻ at the chosen O's site, or within 2.5 Å of it. At 0 that N has one hole, and at +1 it's bonded to a neighbouring O, wherever the two then lie. A lone N with two holes, or one that is bonded to several O, wasn't searched. A single hole counts as trapped if two atoms have at least 0.45 of its spin in r²SCAN, by Hirshfeld's moments. r²SCAN tends to spread a hole, and to distort the film too little about it. It may find none where a hybrid would, and the hybrids' single points may bind one too weakly. That, or a missed form, would make the correlation energy U too low. A formation energy has the Fermi level at the same method's conduction edge, counts N from ½N₂ and O from ½O₂ at rest, and has Kumagai and Oba's correction for a charge's images. A level (q/q′) is the Fermi level at which those charges' lowest forms tie. Unless they say otherwise, levels are counted from the same method's conduction edge in the perfect cell, with its atoms at rest, so a positive one is in the band. The valence edge is that cell's highest filled level, and a level under it means that the holes would rather be in the band. Two charges' forms may lie at different places, and what is calculated from both then includes the energy of that move. A site that has no such form, as one that traps nothing, has no value. At 30 sites of ten such defects in three compositions, r²SCAN's search was repeated with up to twice the starts and other random shakes. Of their 55 forms, 51 kept their energy within 0.05 eV. The other four differed by 0.3 to 0.5 eV (20 to 35% of r²SCAN's mean gap), two each way, so a search can miss a lower form. In cells four times as large, relaxed again in r²SCAN at the lower cutoff and with no new search, 55 formation energies moved by 0.13 eV, and 39 levels by 0.12 (root mean squares; both about 9% of that gap). Those of charged added O, of two holes and of two trapped electrons moved by up to 0.5. At the same structures, 16 r²SCAN levels differed in VASP by 0.04 eV, and 47 formation energies by 0.08 (root mean squares; 3 and 6% of that gap). From each method's conduction edge, 27 two-electron levels of added O, and of N, F or Cl in an O's place, lay on average 0.60 eV higher in r²SCAN than in the RPA with G₀W₀'s edge, and 0.42 higher in HSE06 (20 and 14% of G₀W₀'s gap). DD-PBE0's and HISS's differed from the RPA's by 2 and 4% of it (root mean squares). No energy or level of this defect in an amorphous film was compared with a measurement, so those and their trends with composition are unchecked. In crystals, the enthalpies of making Zn₃N₂, GaN and InN from their metals' oxides and N₂, with O₂ given off, were compared with measured ones, at 298 K and with r²SCAN's harmonic modes. HSE06's were 8% too low (0.39 eV for each N; a root mean square), which misses our bar of 0.2 eV, DD-PBE0's 8%, r²SCAN's 6% and HISS's 3%. HSE06's changes between metals were off by 22% of the measured changes, within our bar of 50%. In crystalline ZnO, the (0/−1) level's depth under the conduction edge was compared with a measured optical threshold. HSE06's was 45% too shallow (0.95 eV), which misses our bar of 0.3 eV, r²SCAN's 72%, DD-PBE0's 30% and HISS's 27%, though a threshold can overstate a level's depth. There HSE06 puts most of the neutral form's hole on N, as is observed. The level's change between oxides is unchecked. HSE06's gap of amorphous InGaZnO₄ is 21% under measured ones, and DD-PBE0's and HISS's are 8 to 9% over."], "members": [{"member": "cell 1, site 81 (InGa2)", "r²SCAN": 4.44, "HSE06": 4.45, "DD-PBE0": 4.44, "HISS": 4.42, "HSE06, relaxed": 4.45}, {"member": "cell 1, site 94 (In3)", "r²SCAN": 4.62, "HSE06": 4.63, "DD-PBE0": 4.63, "HISS": 4.67, "HSE06, relaxed": 4.63}, {"member": "cell 1, site 97 (InGa2Zn)", "note": "Its own metals are InGaZn. Its defect led to a lower form of the cell.", "r²SCAN": 4.81, "HSE06": 4.89, "DD-PBE0": 4.89, "HISS": 4.94, "HSE06, relaxed": 4.88}, {"member": "cell 1, site 98 (InGaZn)", "r²SCAN": 4.68, "HSE06": 4.74, "DD-PBE0": 4.74, "HISS": 4.76, "HSE06, relaxed": 4.74}, {"member": "cell 2, site 136 (GaZn2)", "r²SCAN": 4.21, "HSE06": 4.35, "DD-PBE0": 4.36, "HISS": 4.44, "HSE06, relaxed": 4.34}, {"member": "cell 2, site 148 (In2GaZn)", "r²SCAN": 4.71, "HSE06": 4.82, "DD-PBE0": 4.84, "HISS": 4.97, "HSE06, relaxed": 4.81}, {"member": "cell 2, site 164 (InGaZn)", "r²SCAN": 4.36, "HSE06": 4.45, "DD-PBE0": 4.46, "HISS": 4.54, "HSE06, relaxed": 4.45}, {"member": "cell 2, site 83 (InGaZn2)", "note": "Its own metals are InGaZn.", "r²SCAN": 4.39, "HSE06": 4.45, "DD-PBE0": 4.45, "HISS": 4.49, "HSE06, relaxed": 4.45}, {"member": "cell 3, site 110 (In2Zn)", "r²SCAN": 4.32, "HSE06": 4.37, "DD-PBE0": 4.37, "HISS": 4.44, "HSE06, relaxed": 4.39}, {"member": "cell 3, site 145 (Ga2Zn)", "r²SCAN": 4.44, "HSE06": 4.53, "DD-PBE0": 4.53, "HISS": 4.59, "HSE06, relaxed": 4.55}, {"member": "cell 3, site 151 (In3Zn)", "r²SCAN": 4.81, "HSE06": 4.9, "DD-PBE0": 4.92, "HISS": 5.04, "HSE06, relaxed": 4.92}, {"member": "cell 3, site 72 (In2GaZn)", "note": "Its own metals are InGaZn.", "r²SCAN": 4.59, "HSE06": 4.64, "DD-PBE0": 4.65, "HISS": 4.71, "HSE06, relaxed": 4.66}, {"member": "cell 4, site 130 (Ga2Zn)", "r²SCAN": 4.34, "HSE06": 4.41, "DD-PBE0": 4.42, "HISS": 4.49, "HSE06, relaxed": 4.41}, {"member": "cell 4, site 136 (In3Ga)", "r²SCAN": 5.04, "HSE06": 5.12, "DD-PBE0": 5.14, "HISS": 5.25, "HSE06, relaxed": 5.11}, {"member": "cell 4, site 162 (InGaZn)", "r²SCAN": 4.71, "HSE06": 4.77, "DD-PBE0": 4.77, "HISS": 4.81, "HSE06, relaxed": 4.76}, {"member": "cell 4, site 92 (In3Zn)", "r²SCAN": 4.77, "HSE06": 4.86, "DD-PBE0": 4.88, "HISS": 4.97, "HSE06, relaxed": 4.85}, {"member": "cell 5, site 102 (In2GaZn)", "note": "Its own metals are InGaZn.", "r²SCAN": 4.78, "HSE06": 4.82, "DD-PBE0": 4.82, "HISS": 4.88, "HSE06, relaxed": 4.82}, {"member": "cell 5, site 152 (InGaZn)", "r²SCAN": 4.48, "HSE06": 4.52, "DD-PBE0": 4.51, "HISS": 4.53, "HSE06, relaxed": 4.52}, {"member": "cell 5, site 92 (In3Ga)", "r²SCAN": 5.0, "HSE06": 5.09, "DD-PBE0": 5.11, "HISS": 5.23, "HSE06, relaxed": 5.08}, {"member": "cell 5, site 96 (InGa2Zn)", "note": "Its defect led to a lower form of the cell.", "r²SCAN": 4.72, "HSE06": 4.87, "DD-PBE0": 4.9, "HISS": 5.02, "HSE06, relaxed": 4.86}, {"member": "cell 6, site 119 (In3Zn)", "note": "Its own metals are In2Zn.", "r²SCAN": 4.95, "HSE06": 4.96, "DD-PBE0": 4.96, "HISS": 5.01, "HSE06, relaxed": 4.94}, {"member": "cell 6, site 132 (GaZn3)", "r²SCAN": 4.63, "HSE06": 4.95, "DD-PBE0": 5.0, "HISS": 5.17, "HSE06, relaxed": 4.91}, {"member": "cell 6, site 166 (InGaZn2)", "r²SCAN": 4.55, "HSE06": 4.66, "DD-PBE0": 4.68, "HISS": 4.78, "HSE06, relaxed": 4.65}, {"member": "cell 6, site 73 (In3Ga)", "r²SCAN": 4.87, "HSE06": 4.94, "DD-PBE0": 4.95, "HISS": 5.06, "HSE06, relaxed": 4.93}, {"member": "cell 7, site 114 (InGa2Zn)", "note": "Its own metals are InGaZn. ", "r²SCAN": 4.46, "HSE06": 4.57, "DD-PBE0": 4.58, "HISS": 4.65, "HSE06, relaxed": 4.58}, {"member": "cell 7, site 117 (InGaZn)", "r²SCAN": 4.57, "HSE06": 4.68, "DD-PBE0": 4.69, "HISS": 4.75, "HSE06, relaxed": 4.68}, {"member": "cell 7, site 140 (In2Ga)", "r²SCAN": 4.44, "HSE06": 4.5, "DD-PBE0": 4.5, "HISS": 4.58, "HSE06, relaxed": 4.5}, {"member": "cell 7, site 153 (InGaZn)", "r²SCAN": 4.74, "HSE06": 4.84, "DD-PBE0": 4.85, "HISS": 4.93, "HSE06, relaxed": 4.84}, {"member": "cell 8, site 114 (Ga2Zn)", "r²SCAN": 4.44, "HSE06": 4.56, "DD-PBE0": 4.57, "HISS": 4.62, "HSE06, relaxed": 4.56}, {"member": "cell 8, site 126 (Ga2Zn)", "r²SCAN": 4.74, "HSE06": 4.82, "DD-PBE0": 4.83, "HISS": 4.9, "HSE06, relaxed": 4.82}, {"member": "cell 8, site 155 (In3Zn)", "r²SCAN": 4.76, "HSE06": 4.81, "DD-PBE0": 4.82, "HISS": 4.91, "HSE06, relaxed": 4.81}, {"member": "cell 8, site 160 (InZn3)", "note": "Its own metals are InZn2.", "r²SCAN": 4.62, "HSE06": 4.71, "DD-PBE0": 4.72, "HISS": 4.78, "HSE06, relaxed": 4.7}], "agreement": {"margin": 0.05, "all methods": {"on_each_member's_sign": {"agree": 32, "disagree": 0}, "on_each_pair's_order": {"agree": 373, "disagree": 18, "too_close_to_tell": 105}}, "HSE06 against r²SCAN": {"on_each_member's_sign": {"agree": 32, "disagree": 0}, "on_each_pair's_order": {"agree": 396, "disagree": 9, "too_close_to_tell": 91}, "mean_difference": 0.0841, "mean_absolute_difference_as_percent_of_the_mean_size": 1.8, "mean_absolute_difference_in_changes_between_members_as_percent_of_their_mean_size": 21.9}, "DD-PBE0 against r²SCAN": {"on_each_member's_sign": {"agree": 32, "disagree": 0}, "on_each_pair's_order": {"agree": 390, "disagree": 11, "too_close_to_tell": 95}, "mean_difference": 0.0934, "mean_absolute_difference_as_percent_of_the_mean_size": 2.0, "mean_absolute_difference_in_changes_between_members_as_percent_of_their_mean_size": 26.3}, "HISS against r²SCAN": {"on_each_member's_sign": {"agree": 32, "disagree": 0}, "on_each_pair's_order": {"agree": 375, "disagree": 18, "too_close_to_tell": 103}, "mean_difference": 0.167, "mean_absolute_difference_as_percent_of_the_mean_size": 3.6, "mean_absolute_difference_in_changes_between_members_as_percent_of_their_mean_size": 41.0}, "HSE06, relaxed against r²SCAN": {"on_each_member's_sign": {"agree": 32, "disagree": 0}, "on_each_pair's_order": {"agree": 396, "disagree": 7, "too_close_to_tell": 93}, "mean_difference": 0.0816, "mean_absolute_difference_as_percent_of_the_mean_size": 1.8, "mean_absolute_difference_in_changes_between_members_as_percent_of_their_mean_size": 21.0}}}, {"quantity": "the formation energy at charge −1, in eV", "methods_and_checks": ["Plane-wave PAW DFT in our DFT code, in periodic amorphous cells of about 72 metal atoms that a learned potential quenched and r²SCAN relaxed. r²SCAN found the structures, and the hybrids are single points there. DD-PBE0 has 1/ε∞ of exact exchange, and HISS is a double range-separated hybrid. Each site is an O that was chosen at random, apart from its cell's others. \"HSE06, relaxed\" is no single point, but has each structure converged again in HSE06. At each charge DFT relaxed starting structures about the site. Where a first round of those gave a form of the wanted sort, with an even number of electrons, a learned potential proposed more. The lowest form of that sort was taken, which needn't be the lowest in the cell. Where hops were searched, it then settled, step by step, into any lower minimum that it reaches with its charge kept, either over less than 0.2 eV or, if that minimum is no hop away, by a way no higher than its lowest hop. The film wasn't annealed about it. At −1 it's the ion N³⁻ at the chosen O's site, or within 2.5 Å of it. At 0 that N has one hole, and at +1 it's bonded to a neighbouring O, wherever the two then lie. A lone N with two holes, or one that is bonded to several O, wasn't searched. A single hole counts as trapped if two atoms have at least 0.45 of its spin in r²SCAN, by Hirshfeld's moments. r²SCAN tends to spread a hole, and to distort the film too little about it. It may find none where a hybrid would, and the hybrids' single points may bind one too weakly. That, or a missed form, would make the correlation energy U too low. A formation energy has the Fermi level at the same method's conduction edge, counts N from ½N₂ and O from ½O₂ at rest, and has Kumagai and Oba's correction for a charge's images. A level (q/q′) is the Fermi level at which those charges' lowest forms tie. Unless they say otherwise, levels are counted from the same method's conduction edge in the perfect cell, with its atoms at rest, so a positive one is in the band. The valence edge is that cell's highest filled level, and a level under it means that the holes would rather be in the band. Two charges' forms may lie at different places, and what is calculated from both then includes the energy of that move. A site that has no such form, as one that traps nothing, has no value. At 30 sites of ten such defects in three compositions, r²SCAN's search was repeated with up to twice the starts and other random shakes. Of their 55 forms, 51 kept their energy within 0.05 eV. The other four differed by 0.3 to 0.5 eV (20 to 35% of r²SCAN's mean gap), two each way, so a search can miss a lower form. In cells four times as large, relaxed again in r²SCAN at the lower cutoff and with no new search, 55 formation energies moved by 0.13 eV, and 39 levels by 0.12 (root mean squares; both about 9% of that gap). Those of charged added O, of two holes and of two trapped electrons moved by up to 0.5. At the same structures, 16 r²SCAN levels differed in VASP by 0.04 eV, and 47 formation energies by 0.08 (root mean squares; 3 and 6% of that gap). From each method's conduction edge, 27 two-electron levels of added O, and of N, F or Cl in an O's place, lay on average 0.60 eV higher in r²SCAN than in the RPA with G₀W₀'s edge, and 0.42 higher in HSE06 (20 and 14% of G₀W₀'s gap). DD-PBE0's and HISS's differed from the RPA's by 2 and 4% of it (root mean squares). No energy or level of this defect in an amorphous film was compared with a measurement, so those and their trends with composition are unchecked. In crystals, the enthalpies of making Zn₃N₂, GaN and InN from their metals' oxides and N₂, with O₂ given off, were compared with measured ones, at 298 K and with r²SCAN's harmonic modes. HSE06's were 8% too low (0.39 eV for each N; a root mean square), which misses our bar of 0.2 eV, DD-PBE0's 8%, r²SCAN's 6% and HISS's 3%. HSE06's changes between metals were off by 22% of the measured changes, within our bar of 50%. In crystalline ZnO, the (0/−1) level's depth under the conduction edge was compared with a measured optical threshold. HSE06's was 45% too shallow (0.95 eV), which misses our bar of 0.3 eV, r²SCAN's 72%, DD-PBE0's 30% and HISS's 27%, though a threshold can overstate a level's depth. There HSE06 puts most of the neutral form's hole on N, as is observed. The level's change between oxides is unchecked. HSE06's gap of amorphous InGaZnO₄ is 21% under measured ones, and DD-PBE0's and HISS's are 8 to 9% over."], "members": [{"member": "cell 1, site 81 (InGa2)", "r²SCAN": 4.13, "HSE06": 3.85, "DD-PBE0": 3.46, "HISS": 3.57, "HSE06, relaxed": 3.81}, {"member": "cell 1, site 94 (In3)", "note": "Its own metals are In4.", "r²SCAN": 4.27, "HSE06": 4.02, "DD-PBE0": 3.66, "HISS": 3.91, "HSE06, relaxed": 3.99}, {"member": "cell 1, site 97 (InGa2Zn)", "note": "Its defect led to a lower form of the cell.", "r²SCAN": 3.91, "HSE06": 3.58, "DD-PBE0": 3.15, "HISS": 3.1, "HSE06, relaxed": 3.55}, {"member": "cell 1, site 98 (InGaZn)", "note": "Its own metals are InGa2Zn.", "r²SCAN": 4.1, "HSE06": 3.83, "DD-PBE0": 3.45, "HISS": 3.62, "HSE06, relaxed": 3.8}, {"member": "cell 2, site 136 (GaZn2)", "note": "Its own metals are GaZn3.", "r²SCAN": 3.82, "HSE06": 3.69, "DD-PBE0": 3.33, "HISS": 3.61, "HSE06, relaxed": 3.66}, {"member": "cell 2, site 148 (In2GaZn)", "r²SCAN": 4.05, "HSE06": 3.81, "DD-PBE0": 3.44, "HISS": 3.65, "HSE06, relaxed": 3.77}, {"member": "cell 2, site 164 (InGaZn)", "note": "Its own metals are InGaZn2.", "r²SCAN": 4.23, "HSE06": 4.03, "DD-PBE0": 3.66, "HISS": 3.88, "HSE06, relaxed": 4.0}, {"member": "cell 2, site 83 (InGaZn2)", "r²SCAN": 4.01, "HSE06": 3.77, "DD-PBE0": 3.39, "HISS": 3.56, "HSE06, relaxed": 3.73}, {"member": "cell 3, site 110 (In2Zn)", "note": "One of its forms is shallow in r²SCAN.", "r²SCAN": 4.43, "HSE06": 4.22, "DD-PBE0": 3.84, "HISS": 4.04, "HSE06, relaxed": 4.22}, {"member": "cell 3, site 145 (Ga2Zn)", "note": "Its own metals are Ga2Zn2.", "r²SCAN": 3.96, "HSE06": 3.69, "DD-PBE0": 3.3, "HISS": 3.42, "HSE06, relaxed": 3.65}, {"member": "cell 3, site 151 (In3Zn)", "r²SCAN": 4.06, "HSE06": 3.76, "DD-PBE0": 3.38, "HISS": 3.56, "HSE06, relaxed": 3.75}, {"member": "cell 3, site 72 (In2GaZn)", "r²SCAN": 4.08, "HSE06": 3.83, "DD-PBE0": 3.45, "HISS": 3.66, "HSE06, relaxed": 3.8}, {"member": "cell 4, site 130 (Ga2Zn)", "note": "Its own metals are Ga2Zn2.", "r²SCAN": 4.34, "HSE06": 4.1, "DD-PBE0": 3.72, "HISS": 3.9, "HSE06, relaxed": 4.06}, {"member": "cell 4, site 136 (In3Ga)", "r²SCAN": 4.19, "HSE06": 3.96, "DD-PBE0": 3.59, "HISS": 3.82, "HSE06, relaxed": 3.92}, {"member": "cell 4, site 162 (InGaZn)", "note": "Its own metals are In2GaZn.", "r²SCAN": 4.01, "HSE06": 3.8, "DD-PBE0": 3.44, "HISS": 3.73, "HSE06, relaxed": 3.76}, {"member": "cell 4, site 92 (In3Zn)", "r²SCAN": 3.92, "HSE06": 3.64, "DD-PBE0": 3.26, "HISS": 3.42, "HSE06, relaxed": 3.6}, {"member": "cell 5, site 102 (In2GaZn)", "r²SCAN": 4.33, "HSE06": 4.08, "DD-PBE0": 3.71, "HISS": 3.95, "HSE06, relaxed": 4.04}, {"member": "cell 5, site 152 (InGaZn)", "note": "Its own metals are InGa2Zn.", "r²SCAN": 3.9, "HSE06": 3.63, "DD-PBE0": 3.24, "HISS": 3.39, "HSE06, relaxed": 3.58}, {"member": "cell 5, site 92 (In3Ga)", "r²SCAN": 4.16, "HSE06": 3.86, "DD-PBE0": 3.48, "HISS": 3.64, "HSE06, relaxed": 3.82}, {"member": "cell 5, site 96 (InGa2Zn)", "note": "Its defect led to a lower form of the cell.", "r²SCAN": 4.01, "HSE06": 3.75, "DD-PBE0": 3.36, "HISS": 3.52, "HSE06, relaxed": 3.72}, {"member": "cell 6, site 119 (In3Zn)", "r²SCAN": 4.23, "HSE06": 3.95, "DD-PBE0": 3.58, "HISS": 3.76, "HSE06, relaxed": 3.91}, {"member": "cell 6, site 132 (GaZn3)", "r²SCAN": 3.76, "HSE06": 3.57, "DD-PBE0": 3.19, "HISS": 3.33, "HSE06, relaxed": 3.53}, {"member": "cell 6, site 166 (InGaZn2)", "r²SCAN": 4.23, "HSE06": 4.04, "DD-PBE0": 3.67, "HISS": 3.85, "HSE06, relaxed": 4.0}, {"member": "cell 6, site 73 (In3Ga)", "r²SCAN": 4.28, "HSE06": 4.02, "DD-PBE0": 3.64, "HISS": 3.81, "HSE06, relaxed": 3.98}, {"member": "cell 7, site 114 (InGa2Zn)", "r²SCAN": 3.85, "HSE06": 3.57, "DD-PBE0": 3.19, "HISS": 3.34, "HSE06, relaxed": 3.54}, {"member": "cell 7, site 117 (InGaZn)", "note": "Its own metals are InGaZn2.", "r²SCAN": 3.64, "HSE06": 3.43, "DD-PBE0": 3.05, "HISS": 3.25, "HSE06, relaxed": 3.4}, {"member": "cell 7, site 140 (In2Ga)", "note": "One of its forms is shallow in r²SCAN.", "r²SCAN": 4.62, "HSE06": 4.33, "DD-PBE0": 3.94, "HISS": 4.04, "HSE06, relaxed": 4.3}, {"member": "cell 7, site 153 (InGaZn)", "note": "Its own metals are InGaZn2.", "r²SCAN": 4.29, "HSE06": 4.09, "DD-PBE0": 3.72, "HISS": 3.95, "HSE06, relaxed": 4.04}, {"member": "cell 8, site 114 (Ga2Zn)", "r²SCAN": 4.19, "HSE06": 4.01, "DD-PBE0": 3.64, "HISS": 3.83, "HSE06, relaxed": 3.98}, {"member": "cell 8, site 126 (Ga2Zn)", "note": "Its own metals are InGa2Zn.", "r²SCAN": 4.12, "HSE06": 3.89, "DD-PBE0": 3.52, "HISS": 3.74, "HSE06, relaxed": 3.85}, {"member": "cell 8, site 155 (In3Zn)", "r²SCAN": 4.01, "HSE06": 3.74, "DD-PBE0": 3.37, "HISS": 3.6, "HSE06, relaxed": 3.7}, {"member": "cell 8, site 160 (InZn3)", "r²SCAN": 4.37, "HSE06": 4.15, "DD-PBE0": 3.78, "HISS": 3.97, "HSE06, relaxed": 4.11}], "agreement": {"margin": 0.05, "all methods": {"on_each_member's_sign": {"agree": 32, "disagree": 0}, "on_each_pair's_order": {"agree": 382, "disagree": 13, "too_close_to_tell": 101}}, "HSE06 against r²SCAN": {"on_each_member's_sign": {"agree": 32, "disagree": 0}, "on_each_pair's_order": {"agree": 411, "disagree": 2, "too_close_to_tell": 83}, "mean_difference": -0.244, "mean_absolute_difference_as_percent_of_the_mean_size": 5.9, "mean_absolute_difference_in_changes_between_members_as_percent_of_their_mean_size": 20.1}, "DD-PBE0 against r²SCAN": {"on_each_member's_sign": {"agree": 32, "disagree": 0}, "on_each_pair's_order": {"agree": 404, "disagree": 3, "too_close_to_tell": 89}, "mean_difference": -0.622, "mean_absolute_difference_as_percent_of_the_mean_size": 15.1, "mean_absolute_difference_in_changes_between_members_as_percent_of_their_mean_size": 24.0}, "HISS against r²SCAN": {"on_each_member's_sign": {"agree": 32, "disagree": 0}, "on_each_pair's_order": {"agree": 388, "disagree": 13, "too_close_to_tell": 95}, "mean_difference": -0.44, "mean_absolute_difference_as_percent_of_the_mean_size": 10.7, "mean_absolute_difference_in_changes_between_members_as_percent_of_their_mean_size": 46.6}, "HSE06, relaxed against r²SCAN": {"on_each_member's_sign": {"agree": 32, "disagree": 0}, "on_each_pair's_order": {"agree": 408, "disagree": 3, "too_close_to_tell": 85}, "mean_difference": -0.279, "mean_absolute_difference_as_percent_of_the_mean_size": 6.8, "mean_absolute_difference_in_changes_between_members_as_percent_of_their_mean_size": 20.4}}}, {"quantity": "the energy of filling the same site's vacancy from ½N₂, from charge 0 to −1, with electrons at the conduction edge, in eV", "methods_and_checks": ["Plane-wave PAW DFT in our DFT code, in periodic amorphous cells of about 72 metal atoms that a learned potential quenched and r²SCAN relaxed. r²SCAN found the structures, and the hybrids are single points there. DD-PBE0 has 1/ε∞ of exact exchange, and HISS is a double range-separated hybrid. Each site is an O that was chosen at random, apart from its cell's others. \"HSE06, relaxed\" is no single point, but has each structure converged again in HSE06. At each charge DFT relaxed starting structures about the site. Where a first round of those gave a form of the wanted sort, with an even number of electrons, a learned potential proposed more. The lowest form of that sort was taken, which needn't be the lowest in the cell. Where hops were searched, it then settled, step by step, into any lower minimum that it reaches with its charge kept, either over less than 0.2 eV or, if that minimum is no hop away, by a way no higher than its lowest hop. The film wasn't annealed about it. At −1 it's the ion N³⁻ at the chosen O's site, or within 2.5 Å of it. At 0 that N has one hole, and at +1 it's bonded to a neighbouring O, wherever the two then lie. A lone N with two holes, or one that is bonded to several O, wasn't searched. A single hole counts as trapped if two atoms have at least 0.45 of its spin in r²SCAN, by Hirshfeld's moments. r²SCAN tends to spread a hole, and to distort the film too little about it. It may find none where a hybrid would, and the hybrids' single points may bind one too weakly. That, or a missed form, would make the correlation energy U too low. A formation energy has the Fermi level at the same method's conduction edge, counts N from ½N₂ and O from ½O₂ at rest, and has Kumagai and Oba's correction for a charge's images. A level (q/q′) is the Fermi level at which those charges' lowest forms tie. Unless they say otherwise, levels are counted from the same method's conduction edge in the perfect cell, with its atoms at rest, so a positive one is in the band. The valence edge is that cell's highest filled level, and a level under it means that the holes would rather be in the band. Two charges' forms may lie at different places, and what is calculated from both then includes the energy of that move. A site that has no such form, as one that traps nothing, has no value. At 30 sites of ten such defects in three compositions, r²SCAN's search was repeated with up to twice the starts and other random shakes. Of their 55 forms, 51 kept their energy within 0.05 eV. The other four differed by 0.3 to 0.5 eV (20 to 35% of r²SCAN's mean gap), two each way, so a search can miss a lower form. In cells four times as large, relaxed again in r²SCAN at the lower cutoff and with no new search, 55 formation energies moved by 0.13 eV, and 39 levels by 0.12 (root mean squares; both about 9% of that gap). Those of charged added O, of two holes and of two trapped electrons moved by up to 0.5. At the same structures, 16 r²SCAN levels differed in VASP by 0.04 eV, and 47 formation energies by 0.08 (root mean squares; 3 and 6% of that gap). From each method's conduction edge, 27 two-electron levels of added O, and of N, F or Cl in an O's place, lay on average 0.60 eV higher in r²SCAN than in the RPA with G₀W₀'s edge, and 0.42 higher in HSE06 (20 and 14% of G₀W₀'s gap). DD-PBE0's and HISS's differed from the RPA's by 2 and 4% of it (root mean squares). No energy or level of this defect in an amorphous film was compared with a measurement, so those and their trends with composition are unchecked. In crystals, the enthalpies of making Zn₃N₂, GaN and InN from their metals' oxides and N₂, with O₂ given off, were compared with measured ones, at 298 K and with r²SCAN's harmonic modes. HSE06's were 8% too low (0.39 eV for each N; a root mean square), which misses our bar of 0.2 eV, DD-PBE0's 8%, r²SCAN's 6% and HISS's 3%. HSE06's changes between metals were off by 22% of the measured changes, within our bar of 50%. In crystalline ZnO, the (0/−1) level's depth under the conduction edge was compared with a measured optical threshold. HSE06's was 45% too shallow (0.95 eV), which misses our bar of 0.3 eV, r²SCAN's 72%, DD-PBE0's 30% and HISS's 27%, though a threshold can overstate a level's depth. There HSE06 puts most of the neutral form's hole on N, as is observed. The level's change between oxides is unchecked. HSE06's gap of amorphous InGaZnO₄ is 21% under measured ones, and DD-PBE0's and HISS's are 8 to 9% over."], "members": [{"member": "cell 1, site 81 (InGa2)", "r²SCAN": 0.12, "HSE06": 0.0, "HISS": -0.7, "HSE06, relaxed": -0.04}, {"member": "cell 1, site 94 (In3)", "r²SCAN": 0.84, "HSE06": 0.77, "DD-PBE0": 0.31, "HISS": 0.06, "HSE06, relaxed": 0.74}, {"member": "cell 1, site 97 (InGa2Zn)", "note": "Its defect led to a lower form of the cell.", "r²SCAN": -0.49, "DD-PBE0": -1.12, "HISS": -1.57, "HSE06, relaxed": -0.63}, {"member": "cell 1, site 98 (InGaZn)", "r²SCAN": -0.07, "HSE06": -0.16, "HISS": -0.9, "HSE06, relaxed": -0.2}, {"member": "cell 2, site 136 (GaZn2)", "note": "The bare vacancy is shallow in r²SCAN.", "r²SCAN": 0.41, "HSE06": 0.28, "DD-PBE0": -0.09, "HISS": -0.09, "HSE06, relaxed": 0.26}, {"member": "cell 2, site 148 (In2GaZn)", "r²SCAN": 0.1, "HSE06": 0.05, "DD-PBE0": -0.39, "HISS": -0.61, "HSE06, relaxed": 0.02}, {"member": "cell 2, site 164 (InGaZn)", "r²SCAN": 0.23, "HSE06": 0.15, "DD-PBE0": -0.3, "HISS": -0.51, "HSE06, relaxed": 0.13}, {"member": "cell 2, site 83 (InGaZn2)", "r²SCAN": 0.42, "HSE06": 0.27, "DD-PBE0": -0.18, "HISS": -0.43, "HSE06, relaxed": 0.22}, {"member": "cell 3, site 110 (In2Zn)", "r²SCAN": 1.21, "HSE06": 1.21, "DD-PBE0": 0.79, "HISS": 0.68, "HSE06, relaxed": 1.2}, {"member": "cell 3, site 145 (Ga2Zn)", "HSE06": 0.3, "DD-PBE0": -0.14, "HISS": -0.31, "HSE06, relaxed": 0.25}, {"member": "cell 3, site 151 (In3Zn)", "r²SCAN": 0.72, "DD-PBE0": 0.21, "HISS": -0.02}, {"member": "cell 3, site 72 (In2GaZn)", "r²SCAN": 0.06, "HSE06": 0.01, "DD-PBE0": -0.43, "HISS": -0.61, "HSE06, relaxed": -0.04}, {"member": "cell 4, site 130 (Ga2Zn)", "r²SCAN": 0.75, "HSE06": 0.69, "DD-PBE0": 0.26, "HISS": 0.17}, {"member": "cell 4, site 136 (In3Ga)", "note": "The bare vacancy is shallow in r²SCAN.", "r²SCAN": 0.35, "HSE06": 0.29, "DD-PBE0": -0.18, "HISS": -0.42, "HSE06, relaxed": 0.27}, {"member": "cell 4, site 162 (InGaZn)", "r²SCAN": -0.06, "HSE06": -0.07, "DD-PBE0": -0.49, "HISS": -0.47, "HSE06, relaxed": -0.11}, {"member": "cell 4, site 92 (In3Zn)", "r²SCAN": 0.23, "HSE06": 0.21, "DD-PBE0": -0.25, "HISS": -0.48, "HSE06, relaxed": 0.17}, {"member": "cell 5, site 102 (In2GaZn)", "r²SCAN": 0.7, "HSE06": 0.69, "DD-PBE0": 0.25, "HISS": 0.1, "HSE06, relaxed": 0.65}, {"member": "cell 5, site 152 (InGaZn)", "note": "The bare vacancy is shallow in r²SCAN.", "r²SCAN": -0.43, "HSE06": -0.53, "DD-PBE0": -0.99, "HISS": -1.22, "HSE06, relaxed": -0.55}, {"member": "cell 5, site 92 (In3Ga)", "r²SCAN": 0.2, "HSE06": 0.13, "DD-PBE0": -0.32, "HISS": -0.59, "HSE06, relaxed": 0.09}, {"member": "cell 6, site 119 (In3Zn)", "r²SCAN": 0.34, "HSE06": 0.3, "DD-PBE0": -0.15, "HISS": -0.39, "HSE06, relaxed": 0.27}, {"member": "cell 6, site 132 (GaZn3)", "r²SCAN": -0.4, "HSE06": -0.42, "DD-PBE0": -0.85, "HISS": -1.08, "HSE06, relaxed": -0.44}, {"member": "cell 6, site 166 (InGaZn2)", "r²SCAN": 0.65, "HSE06": 0.69, "DD-PBE0": 0.29, "HISS": 0.32, "HSE06, relaxed": 0.68}, {"member": "cell 6, site 73 (In3Ga)", "note": "The bare vacancy is shallow in r²SCAN.", "r²SCAN": -0.02, "HSE06": -0.12, "DD-PBE0": -0.59, "HISS": -0.87, "HSE06, relaxed": -0.13}, {"member": "cell 7, site 117 (InGaZn)", "r²SCAN": -0.06, "HSE06": -0.03, "HISS": -0.52, "HSE06, relaxed": -0.06}, {"member": "cell 7, site 140 (In2Ga)", "r²SCAN": 0.9, "DD-PBE0": 0.37, "HISS": 0.12, "HSE06, relaxed": 0.77}, {"member": "cell 7, site 153 (InGaZn)", "r²SCAN": 0.75, "HSE06": 0.75, "DD-PBE0": 0.32, "HISS": 0.17, "HSE06, relaxed": 0.68}, {"member": "cell 8, site 114 (Ga2Zn)", "r²SCAN": 0.16, "HSE06": 0.11, "DD-PBE0": -0.33, "HISS": -0.52, "HSE06, relaxed": 0.08}, {"member": "cell 8, site 126 (Ga2Zn)", "r²SCAN": 0.35, "HSE06": 0.28, "DD-PBE0": -0.17, "HISS": -0.37, "HSE06, relaxed": 0.25}, {"member": "cell 8, site 155 (In3Zn)", "r²SCAN": 0.58, "HSE06": 0.61, "DD-PBE0": 0.19, "HISS": 0.07, "HSE06, relaxed": 0.57}, {"member": "cell 8, site 160 (InZn3)", "r²SCAN": 0.88, "HSE06": 0.85, "DD-PBE0": 0.41, "HISS": 0.2, "HSE06, relaxed": 0.82}]}, {"quantity": "the energy of filling the same site's vacancy from ½N₂, from charge +2 to −1, with electrons at the conduction edge, in eV", "methods_and_checks": ["Plane-wave PAW DFT in our DFT code, in periodic amorphous cells of about 72 metal atoms that a learned potential quenched and r²SCAN relaxed. r²SCAN found the structures, and the hybrids are single points there. DD-PBE0 has 1/ε∞ of exact exchange, and HISS is a double range-separated hybrid. Each site is an O that was chosen at random, apart from its cell's others. \"HSE06, relaxed\" is no single point, but has each structure converged again in HSE06. At each charge DFT relaxed starting structures about the site. Where a first round of those gave a form of the wanted sort, with an even number of electrons, a learned potential proposed more. The lowest form of that sort was taken, which needn't be the lowest in the cell. Where hops were searched, it then settled, step by step, into any lower minimum that it reaches with its charge kept, either over less than 0.2 eV or, if that minimum is no hop away, by a way no higher than its lowest hop. The film wasn't annealed about it. At −1 it's the ion N³⁻ at the chosen O's site, or within 2.5 Å of it. At 0 that N has one hole, and at +1 it's bonded to a neighbouring O, wherever the two then lie. A lone N with two holes, or one that is bonded to several O, wasn't searched. A single hole counts as trapped if two atoms have at least 0.45 of its spin in r²SCAN, by Hirshfeld's moments. r²SCAN tends to spread a hole, and to distort the film too little about it. It may find none where a hybrid would, and the hybrids' single points may bind one too weakly. That, or a missed form, would make the correlation energy U too low. A formation energy has the Fermi level at the same method's conduction edge, counts N from ½N₂ and O from ½O₂ at rest, and has Kumagai and Oba's correction for a charge's images. A level (q/q′) is the Fermi level at which those charges' lowest forms tie. Unless they say otherwise, levels are counted from the same method's conduction edge in the perfect cell, with its atoms at rest, so a positive one is in the band. The valence edge is that cell's highest filled level, and a level under it means that the holes would rather be in the band. Two charges' forms may lie at different places, and what is calculated from both then includes the energy of that move. A site that has no such form, as one that traps nothing, has no value. At 30 sites of ten such defects in three compositions, r²SCAN's search was repeated with up to twice the starts and other random shakes. Of their 55 forms, 51 kept their energy within 0.05 eV. The other four differed by 0.3 to 0.5 eV (20 to 35% of r²SCAN's mean gap), two each way, so a search can miss a lower form. In cells four times as large, relaxed again in r²SCAN at the lower cutoff and with no new search, 55 formation energies moved by 0.13 eV, and 39 levels by 0.12 (root mean squares; both about 9% of that gap). Those of charged added O, of two holes and of two trapped electrons moved by up to 0.5. At the same structures, 16 r²SCAN levels differed in VASP by 0.04 eV, and 47 formation energies by 0.08 (root mean squares; 3 and 6% of that gap). From each method's conduction edge, 27 two-electron levels of added O, and of N, F or Cl in an O's place, lay on average 0.60 eV higher in r²SCAN than in the RPA with G₀W₀'s edge, and 0.42 higher in HSE06 (20 and 14% of G₀W₀'s gap). DD-PBE0's and HISS's differed from the RPA's by 2 and 4% of it (root mean squares). No energy or level of this defect in an amorphous film was compared with a measurement, so those and their trends with composition are unchecked. In crystals, the enthalpies of making Zn₃N₂, GaN and InN from their metals' oxides and N₂, with O₂ given off, were compared with measured ones, at 298 K and with r²SCAN's harmonic modes. HSE06's were 8% too low (0.39 eV for each N; a root mean square), which misses our bar of 0.2 eV, DD-PBE0's 8%, r²SCAN's 6% and HISS's 3%. HSE06's changes between metals were off by 22% of the measured changes, within our bar of 50%. In crystalline ZnO, the (0/−1) level's depth under the conduction edge was compared with a measured optical threshold. HSE06's was 45% too shallow (0.95 eV), which misses our bar of 0.3 eV, r²SCAN's 72%, DD-PBE0's 30% and HISS's 27%, though a threshold can overstate a level's depth. There HSE06 puts most of the neutral form's hole on N, as is observed. The level's change between oxides is unchecked. HSE06's gap of amorphous InGaZnO₄ is 21% under measured ones, and DD-PBE0's and HISS's are 8 to 9% over."], "members": [{"member": "cell 1, site 81 (InGa2)"}, {"member": "cell 1, site 94 (In3)", "r²SCAN": 1.27, "HSE06": 0.9, "DD-PBE0": -0.31, "HISS": -0.19, "HSE06, relaxed": 0.82}, {"member": "cell 1, site 97 (InGa2Zn)", "note": "Its defect led to a lower form of the cell.", "r²SCAN": 0.32, "HSE06": -0.26, "DD-PBE0": -1.54, "HISS": -1.84, "HSE06, relaxed": -0.32}, {"member": "cell 1, site 98 (InGaZn)", "r²SCAN": 0.27, "HSE06": -0.23, "DD-PBE0": -1.47, "HISS": -1.52, "HSE06, relaxed": -0.31}, {"member": "cell 2, site 136 (GaZn2)", "r²SCAN": 1.38, "HSE06": 0.89, "DD-PBE0": -0.27, "HISS": -0.19, "HSE06, relaxed": 0.78}, {"member": "cell 2, site 148 (In2GaZn)", "r²SCAN": 0.4, "HSE06": -0.05, "DD-PBE0": -1.27, "HISS": -1.26, "HSE06, relaxed": -0.15}, {"member": "cell 2, site 164 (InGaZn)", "r²SCAN": 1.21, "HSE06": 0.8, "DD-PBE0": -0.41, "HISS": -0.29, "HSE06, relaxed": 0.71}, {"member": "cell 2, site 83 (InGaZn2)", "r²SCAN": 0.85, "HSE06": 0.21, "DD-PBE0": -1.05, "HISS": -1.2, "HSE06, relaxed": 0.13}, {"member": "cell 3, site 110 (In2Zn)", "r²SCAN": 1.36, "HSE06": 1.03, "DD-PBE0": -0.17, "HISS": -0.09, "HSE06, relaxed": 1.01}, {"member": "cell 3, site 145 (Ga2Zn)", "HSE06": 0.15, "DD-PBE0": -1.08, "HISS": -1.08, "HSE06, relaxed": 0.0}, {"member": "cell 3, site 151 (In3Zn)", "r²SCAN": 0.88, "HSE06": 0.2, "DD-PBE0": -1.12, "HISS": -1.6, "HSE06, relaxed": 0.1}, {"member": "cell 3, site 72 (In2GaZn)", "r²SCAN": 0.55, "HSE06": 0.03, "DD-PBE0": -1.22, "HSE06, relaxed": -0.08}, {"member": "cell 4, site 130 (Ga2Zn)", "r²SCAN": 2.22, "HSE06": 1.82, "DD-PBE0": 0.63, "HISS": 0.8, "HSE06, relaxed": 1.73}, {"member": "cell 4, site 136 (In3Ga)", "r²SCAN": 1.38, "HSE06": 0.93, "DD-PBE0": -0.29, "HISS": -0.2, "HSE06, relaxed": 0.83}, {"member": "cell 4, site 162 (InGaZn)", "r²SCAN": 0.14, "HSE06": -0.24, "DD-PBE0": -1.44, "HISS": -1.23, "HSE06, relaxed": -0.33}, {"member": "cell 4, site 92 (In3Zn)", "r²SCAN": -0.6, "HSE06": -1.13, "DD-PBE0": -2.37, "HISS": -2.47, "HSE06, relaxed": -1.2}, {"member": "cell 5, site 102 (In2GaZn)", "r²SCAN": 0.72, "HSE06": 0.24, "DD-PBE0": -0.98, "HISS": -0.93, "HSE06, relaxed": 0.14}, {"member": "cell 5, site 152 (InGaZn)", "r²SCAN": 0.18, "HSE06": -0.32, "DD-PBE0": -1.56, "HISS": -1.64, "HSE06, relaxed": -0.43}, {"member": "cell 5, site 92 (In3Ga)", "r²SCAN": 0.08, "HSE06": -0.47, "DD-PBE0": -1.72, "HISS": -1.9, "HSE06, relaxed": -0.59}, {"member": "cell 6, site 119 (In3Zn)", "r²SCAN": -0.18, "HSE06": -0.64, "DD-PBE0": -1.87, "HISS": -1.95, "HSE06, relaxed": -0.71}, {"member": "cell 6, site 132 (GaZn3)", "r²SCAN": -0.52, "HSE06": -0.93, "DD-PBE0": -2.15, "HISS": -2.23, "HSE06, relaxed": -1.0}, {"member": "cell 6, site 166 (InGaZn2)", "r²SCAN": 1.49, "HSE06": 1.12, "DD-PBE0": -0.1, "HISS": -0.08}, {"member": "cell 6, site 73 (In3Ga)", "r²SCAN": 0.52, "HSE06": 0.07, "DD-PBE0": -1.16, "HISS": -1.23, "HSE06, relaxed": 0.0}, {"member": "cell 7, site 117 (InGaZn)", "r²SCAN": -0.25, "HSE06": -0.49, "DD-PBE0": -1.66, "HISS": -1.49, "HSE06, relaxed": -0.59}, {"member": "cell 7, site 140 (In2Ga)", "r²SCAN": 1.16, "HSE06": 0.54, "DD-PBE0": -0.7, "HISS": -0.9, "HSE06, relaxed": 0.42}, {"member": "cell 7, site 153 (InGaZn)", "r²SCAN": 1.1, "HSE06": 0.74, "DD-PBE0": -0.46, "HISS": -0.34, "HSE06, relaxed": 0.58}, {"member": "cell 8, site 114 (Ga2Zn)", "r²SCAN": 0.41, "HSE06": 0.05, "DD-PBE0": -1.15, "HISS": -1.12, "HSE06, relaxed": 0.0}, {"member": "cell 8, site 126 (Ga2Zn)", "r²SCAN": 0.6, "HSE06": 0.15, "DD-PBE0": -1.1, "HISS": -1.22, "HSE06, relaxed": 0.08}, {"member": "cell 8, site 155 (In3Zn)", "r²SCAN": 0.13, "HSE06": -0.42, "DD-PBE0": -1.65, "HISS": -1.69, "HSE06, relaxed": -0.52}, {"member": "cell 8, site 160 (InZn3)", "r²SCAN": 0.99, "DD-PBE0": -0.8, "HISS": -0.89, "HSE06, relaxed": 0.39}]}]}